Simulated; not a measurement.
{"series": "Quadrupole couplings: added H atoms in amorphous In–Ga oxide (In:Ga = 1:5)", "what_changes": "the site", "about": "These values are gathered from the members' own records, and the series may have further members that aren't given here. A pair of members is compared in the methods that have both. The methods disagree on it if two put it in opposite orders, each by more than any stated margin, and it's otherwise too close to tell if one is within that margin. Signs are counted likewise. A percentage is null where the mean size is within the margin. Agreement between methods doesn't show that they're right.", "quantities": [{"quantity": "the size of ⁷¹Ga's C_Q at the nearest metal to an H on metal at charge −1, in MHz", "methods_and_checks": ["Plane-wave PAW DFT in VASP 6.6.1, with the potentials In_d, Ga_d_GW, Zn, O and H, at 450 eV, in a periodic amorphous cell of about 72 metal atoms, made self-consistent at the one k-point (¼, ¼, ¼). Each run begins with a rough one in PBEsol, which in a charged cell gives a BRMIX warning, as it starts from neutral atoms. Every run is a single point at a structure that r²SCAN relaxed in our DFT code, in a cell that a learned potential had quenched. A defect's structure is a minimum from a search about one site. It needn't be the lowest there, nor its charge the stable one. The cell has one defect for about 100 O, and a uniform background cancels any charge. Its O are matched to the perfect film's by the least movement, which also names any vacant site, and a distance from the defect is from the nearest of that site and its H. r²SCAN and LAK are meta-GGAs, and HSE06 is a screened hybrid. A quadrupole coupling, as NMR sees it, is C_Q = eQV_zz/h, where V_zz is the largest principal value in size of the electric field gradient at the nucleus, with the atoms at rest and no spin. η is that tensor's asymmetry, from 0 to 1, and near 1 the sign of C_Q means little. Q is 2.85783 for ²H, −25.58 for ¹⁷O, 772 for ¹¹⁵In, 107 for ⁷¹Ga and 122 for ⁶⁷Zn, in mb (Pyykkö, Mol. Phys. 116, 1328, 2018), the last good to 8%. The cores are frozen, so their polarisation is left out. The atoms described are any H, any hydroxyl's O, the nearest metal to any H on metal and, where electrons are trapped, the nearby metal or pair of metals whose spheres gain most s electrons in r²SCAN. Beside an H, those must also match the metals that hold the electrons in our DFT code. If that leaves no O or no metal, the most changed one is added, which is that within 4 Å whose 1s level the defect moves most, up or down. In, Ga and Zn count as bonded to O within 2.65, 2.35 and 2.5 Å, and to H within 2.45, 2.2 and 2.25, and H to O within 1.3. Against PySCF's r²SCAN with all electrons in 11 small molecules, the gradients at In, Ga and Zn were on average 10 to 12% too small with the usual potentials, and 2 to 4% with semicore ones, which free the next s and p shells. With either they were about 4% too small at O, and 3% too large at H. In four cells of amorphous InGaZnO₄, semicore potentials raised In's by 10%, Ga's by 9% and Zn's by 4%. No value here is corrected for that. In five defects' cells with the usual potentials, a cutoff of 600 eV or four k-points moved an element's in r²SCAN by under 1% on average. No larger cell was tried, and no second code has repeated a film. Against seven measured couplings of Zn, Ga and O in crystalline oxides and hydroxides, r²SCAN's median miss was 20%, which misses our bar of 15%, LAK's 20% and HSE06's 18%. r²SCAN's were 20 to 26% too small at three Ga, 43% at the one Zn, and up to 17% too large at three O. With semicore potentials, which we tried afterwards, its median miss was 18%. We found none at In or H, or in a film."], "members": [{"member": "cell 1, site 114, Ga 36 (3 O and 1 H)", "note": "Its form is of a sort that usually isn't the lowest at this charge.", "r²SCAN": 27.2, "LAK": 27.2, "HSE06": 27.9}, {"member": "cell 1, site 116, Ga 42 (4 O and 1 H)", "note": "Its form is of a sort that usually isn't the lowest at this charge.", "r²SCAN": 16.5, "LAK": 16.6, "HSE06": 17.1}, {"member": "cell 1, site 151, Ga 71 (5 O and 1 H)", "note": "Its form is of a sort that usually isn't the lowest at this charge.", "r²SCAN": 14.8, "LAK": 14.7, "HSE06": 15.4}, {"member": "cell 1, site 81, Ga 23 (5 O and 1 H)", "note": "Its form is of a sort that usually isn't the lowest at this charge.", "r²SCAN": 29.9, "LAK": 30.4, "HSE06": 30.7}, {"member": "cell 2, site 125, Ga 35 (4 O and 1 H)", "note": "Its form leaves a lasting rearrangement of the film. Its form is of a sort that usually isn't the lowest at this charge.", "r²SCAN": 6.3, "LAK": 6.3, "HSE06": 6.7}, {"member": "cell 2, site 177, Ga 13 (4 O and 1 H)", "note": "Its form is of a sort that usually isn't the lowest at this charge.", "r²SCAN": 28.3, "LAK": 28.5, "HSE06": 29.2}, {"member": "cell 2, site 84, Ga 22 (4 O and 1 H)", "note": "Its form lies over another that a wider search found at its site. Its form is of a sort that usually isn't the lowest at this charge."}, {"member": "cell 2, site 98, Ga 67 (3 O and 1 H)", "note": "Its form leaves a lasting rearrangement of the film. Its form is of a sort that usually isn't the lowest at this charge.", "r²SCAN": 33.9, "LAK": 33.9, "HSE06": 34.7}, {"member": "cell 3, site 151, Ga 29 (4 O and 1 H)", "note": "Its form is of a sort that usually isn't the lowest at this charge.", "r²SCAN": 33.7, "LAK": 33.6, "HSE06": 34.6}, {"member": "cell 3, site 161, Ga 31 (3 O and 1 H)", "note": "Its form leaves a lasting rearrangement of the film. Its form is of a sort that usually isn't the lowest at this charge.", "r²SCAN": 28.5, "LAK": 28.6, "HSE06": 29.0}, {"member": "cell 3, site 167, Ga 56 (3 O and 1 H)", "note": "Its form is of a sort that usually isn't the lowest at this charge.", "r²SCAN": 15.6, "LAK": 15.5, "HSE06": 15.9}, {"member": "cell 3, site 95, Ga 55 (3 O and 1 H)", "note": "Its form is of a sort that usually isn't the lowest at this charge.", "HSE06": 35.6}, {"member": "cell 4, site 106, Ga 34 (4 O and 1 H)", "note": "Its form is of a sort that usually isn't the lowest at this charge.", "r²SCAN": 25.1, "LAK": 25.3, "HSE06": 26.0}, {"member": "cell 4, site 110, Ga 43 (3 O and 1 H)", "note": "Its form leaves a lasting rearrangement of the film. Its form is of a sort that usually isn't the lowest at this charge.", "r²SCAN": 35.9, "LAK": 36.2, "HSE06": 36.8}, {"member": "cell 4, site 140, Ga 37 (5 O and 1 H)", "note": "Its form is of a sort that usually isn't the lowest at this charge.", "r²SCAN": 10.5, "LAK": 10.7, "HSE06": 11.1}, {"member": "cell 4, site 73, Ga 42 (3 O and 1 H)", "note": "Its form is of a sort that usually isn't the lowest at this charge.", "r²SCAN": 7.4, "LAK": 7.1, "HSE06": 7.5}, {"member": "cell 5, site 119, Ga 13 (3 O and 1 H)", "note": "Its form is of a sort that usually isn't the lowest at this charge.", "r²SCAN": 33.7, "LAK": 34.1, "HSE06": 34.5}, {"member": "cell 5, site 147, Ga 43 (4 O and 1 H)", "note": "Its form is of a sort that usually isn't the lowest at this charge.", "r²SCAN": 24.7, "LAK": 24.7, "HSE06": 25.1}, {"member": "cell 5, site 150, Ga 37 (4 O and 1 H)", "note": "Its form is of a sort that usually isn't the lowest at this charge.", "r²SCAN": 11.8, "LAK": 11.7, "HSE06": 12.0}, {"member": "cell 6, site 101, Ga 58 (4 O and 1 H)", "note": "Its form is of a sort that usually isn't the lowest at this charge.", "r²SCAN": 27.4, "LAK": 27.6, "HSE06": 28.2}, {"member": "cell 6, site 110, Ga 21 (3 O and 1 H)", "note": "Its form is of a sort that usually isn't the lowest at this charge.", "r²SCAN": 21.3, "LAK": 20.9, "HSE06": 21.8}, {"member": "cell 7, site 123, Ga 28 (4 O and 1 H)", "note": "Its form is of a sort that usually isn't the lowest at this charge.", "r²SCAN": 9.4, "LAK": 9.5, "HSE06": 9.8}, {"member": "cell 7, site 80, Ga 69 (3 O and 1 H)", "note": "Its form is of a sort that usually isn't the lowest at this charge.", "r²SCAN": 8.8, "LAK": 8.9, "HSE06": 9.2}, {"member": "cell 7, site 85, Ga 56 (3 O and 1 H)", "note": "Its form is of a sort that usually isn't the lowest at this charge.", "r²SCAN": 28.9, "LAK": 29.1, "HSE06": 29.6}, {"member": "cell 7, site 94, Ga 40 (4 O and 1 H)", "note": "Its form is of a sort that usually isn't the lowest at this charge.", "r²SCAN": 22.2, "LAK": 22.4, "HSE06": 22.8}, {"member": "cell 8, site 111, Ga 45 (5 O and 1 H)", "note": "Its form is of a sort that usually isn't the lowest at this charge.", "r²SCAN": 10.0, "LAK": 10.0, "HSE06": 10.3}, {"member": "cell 8, site 131, Ga 42 (3 O and 1 H)", "note": "Its form leaves a lasting rearrangement of the film. Its form is of a sort that usually isn't the lowest at this charge.", "r²SCAN": 26.0, "LAK": 25.9, "HSE06": 26.6}, {"member": "cell 8, site 93, Ga 40 (3 O and 1 H)", "note": "Its form is of a sort that usually isn't the lowest at this charge.", "LAK": 35.2, "HSE06": 35.7}, {"member": "cell 8, site 99, Ga 58 (3 O and 1 H)", "note": "Its form is of a sort that usually isn't the lowest at this charge.", "r²SCAN": 20.3, "LAK": 20.2, "HSE06": 20.6}]}, {"quantity": "the size of ⁷¹Ga's C_Q at the most changed metal within 4 Å at charge +1, in MHz", "methods_and_checks": ["Plane-wave PAW DFT in VASP 6.6.1, with the potentials In_d, Ga_d_GW, Zn, O and H, at 450 eV, in a periodic amorphous cell of about 72 metal atoms, made self-consistent at the one k-point (¼, ¼, ¼). Each run begins with a rough one in PBEsol, which in a charged cell gives a BRMIX warning, as it starts from neutral atoms. Every run is a single point at a structure that r²SCAN relaxed in our DFT code, in a cell that a learned potential had quenched. A defect's structure is a minimum from a search about one site. It needn't be the lowest there, nor its charge the stable one. The cell has one defect for about 100 O, and a uniform background cancels any charge. Its O are matched to the perfect film's by the least movement, which also names any vacant site, and a distance from the defect is from the nearest of that site and its H. r²SCAN and LAK are meta-GGAs, and HSE06 is a screened hybrid. A quadrupole coupling, as NMR sees it, is C_Q = eQV_zz/h, where V_zz is the largest principal value in size of the electric field gradient at the nucleus, with the atoms at rest and no spin. η is that tensor's asymmetry, from 0 to 1, and near 1 the sign of C_Q means little. Q is 2.85783 for ²H, −25.58 for ¹⁷O, 772 for ¹¹⁵In, 107 for ⁷¹Ga and 122 for ⁶⁷Zn, in mb (Pyykkö, Mol. Phys. 116, 1328, 2018), the last good to 8%. The cores are frozen, so their polarisation is left out. The atoms described are any H, any hydroxyl's O, the nearest metal to any H on metal and, where electrons are trapped, the nearby metal or pair of metals whose spheres gain most s electrons in r²SCAN. Beside an H, those must also match the metals that hold the electrons in our DFT code. If that leaves no O or no metal, the most changed one is added, which is that within 4 Å whose 1s level the defect moves most, up or down. In, Ga and Zn count as bonded to O within 2.65, 2.35 and 2.5 Å, and to H within 2.45, 2.2 and 2.25, and H to O within 1.3. Against PySCF's r²SCAN with all electrons in 11 small molecules, the gradients at In, Ga and Zn were on average 10 to 12% too small with the usual potentials, and 2 to 4% with semicore ones, which free the next s and p shells. With either they were about 4% too small at O, and 3% too large at H. In four cells of amorphous InGaZnO₄, semicore potentials raised In's by 10%, Ga's by 9% and Zn's by 4%. No value here is corrected for that. In five defects' cells with the usual potentials, a cutoff of 600 eV or four k-points moved an element's in r²SCAN by under 1% on average. No larger cell was tried, and no second code has repeated a film. Against seven measured couplings of Zn, Ga and O in crystalline oxides and hydroxides, r²SCAN's median miss was 20%, which misses our bar of 15%, LAK's 20% and HSE06's 18%. r²SCAN's were 20 to 26% too small at three Ga, 43% at the one Zn, and up to 17% too large at three O. With semicore potentials, which we tried afterwards, its median miss was 18%. We found none at In or H, or in a film."], "members": [{"member": "cell 1, site 114, Ga 38 (4 O)", "r²SCAN": 22.7, "LAK": 22.9, "HSE06": 23.7}, {"member": "cell 1, site 116, Ga 41 (5 O)", "r²SCAN": 16.2, "LAK": 16.3, "HSE06": 16.8}, {"member": "cell 1, site 151, Ga 30 (4 O)", "r²SCAN": 21.2, "LAK": 21.4, "HSE06": 21.8}, {"member": "cell 2, site 125, Ga 29 (4 O)", "r²SCAN": 20.1, "LAK": 20.2, "HSE06": 20.8}, {"member": "cell 2, site 177, Ga 65 (5 O)", "note": "Its form leaves a lasting rearrangement of the film.", "r²SCAN": 17.9, "LAK": 18.2, "HSE06": 18.6}, {"member": "cell 2, site 84, Ga 58 (4 O)", "r²SCAN": 14.8, "LAK": 15.0, "HSE06": 15.6}, {"member": "cell 2, site 98, Ga 45 (5 O)", "note": "Its form lies over another that a wider search found at its site.", "r²SCAN": 24.7, "LAK": 25.1, "HSE06": 25.6}, {"member": "cell 3, site 151, Ga 17 (4 O)", "r²SCAN": 12.8, "LAK": 13.1, "HSE06": 13.6}, {"member": "cell 3, site 167, Ga 24 (4 O)", "note": "Its form leaves a lasting rearrangement of the film.", "r²SCAN": 3.4, "LAK": 3.4, "HSE06": 3.6}, {"member": "cell 3, site 95, Ga 67 (4 O)", "note": "Its form leaves a lasting rearrangement of the film.", "r²SCAN": 10.7, "LAK": 10.7, "HSE06": 11.0}, {"member": "cell 4, site 106, Ga 46 (6 O)", "r²SCAN": 25.9, "LAK": 26.4, "HSE06": 26.7}, {"member": "cell 4, site 140, Ga 66 (4 O)", "note": "Its form leaves a lasting rearrangement of the film.", "r²SCAN": 20.4, "LAK": 20.4, "HSE06": 21.4}, {"member": "cell 4, site 73, Ga 17 (4 O)", "r²SCAN": 26.5, "LAK": 26.6, "HSE06": 27.8}, {"member": "cell 5, site 128, Ga 34 (5 O)", "note": "Its form leaves a lasting rearrangement of the film.", "r²SCAN": 16.5, "LAK": 16.7, "HSE06": 17.0}, {"member": "cell 5, site 147, Ga 47 (5 O)", "r²SCAN": 5.1, "LAK": 5.1, "HSE06": 5.3}, {"member": "cell 5, site 150, Ga 37 (5 O)", "r²SCAN": 20.3, "LAK": 20.4, "HSE06": 21.1}, {"member": "cell 6, site 110, Ga 43 (4 O)", "r²SCAN": 22.2, "LAK": 22.5, "HSE06": 23.1}, {"member": "cell 6, site 127, Ga 25 (4 O)", "r²SCAN": 30.9, "LAK": 31.0, "HSE06": 31.9}, {"member": "cell 6, site 141, Ga 37 (4 O)", "r²SCAN": 15.1, "LAK": 15.2, "HSE06": 15.7}, {"member": "cell 7, site 80, Ga 48 (4 O)", "note": "Its form lies over another that a wider search found at its site.", "r²SCAN": 19.8, "LAK": 19.7, "HSE06": 20.4}, {"member": "cell 7, site 85, Ga 61 (4 O)", "r²SCAN": 20.4, "LAK": 20.5, "HSE06": 21.4}, {"member": "cell 8, site 111, Ga 24 (4 O)", "r²SCAN": 14.7, "LAK": 14.9, "HSE06": 15.4}, {"member": "cell 8, site 93, Ga 21 (4 O)", "r²SCAN": 25.1, "LAK": 25.3, "HSE06": 25.9}, {"member": "cell 8, site 99, Ga 38 (6 O)", "r²SCAN": 27.2, "LAK": 27.6, "HSE06": 27.9}], "agreement": {"margin": 0.2, "all methods": {"on_each_member's_sign": {"agree": 24, "disagree": 0}, "on_each_pair's_order": {"agree": 265, "disagree": 0, "too_close_to_tell": 11}}, "LAK against r²SCAN": {"on_each_member's_sign": {"agree": 24, "disagree": 0}, "on_each_pair's_order": {"agree": 267, "disagree": 0, "too_close_to_tell": 9}, "mean_difference": 0.167, "mean_absolute_difference_as_percent_of_the_mean_size": 0.9, "mean_absolute_difference_in_changes_between_members_as_percent_of_their_mean_size": 2.2}, "HSE06 against r²SCAN": {"on_each_member's_sign": {"agree": 24, "disagree": 0}, "on_each_pair's_order": {"agree": 268, "disagree": 0, "too_close_to_tell": 8}, "mean_difference": 0.729, "mean_absolute_difference_as_percent_of_the_mean_size": 3.8, "mean_absolute_difference_in_changes_between_members_as_percent_of_their_mean_size": 3.9}}}, {"quantity": "the size of ²H's C_Q at an H on metal at charge −1, in MHz", "methods_and_checks": ["Plane-wave PAW DFT in VASP 6.6.1, with the potentials In_d, Ga_d_GW, Zn, O and H, at 450 eV, in a periodic amorphous cell of about 72 metal atoms, made self-consistent at the one k-point (¼, ¼, ¼). Each run begins with a rough one in PBEsol, which in a charged cell gives a BRMIX warning, as it starts from neutral atoms. Every run is a single point at a structure that r²SCAN relaxed in our DFT code, in a cell that a learned potential had quenched. A defect's structure is a minimum from a search about one site. It needn't be the lowest there, nor its charge the stable one. The cell has one defect for about 100 O, and a uniform background cancels any charge. Its O are matched to the perfect film's by the least movement, which also names any vacant site, and a distance from the defect is from the nearest of that site and its H. r²SCAN and LAK are meta-GGAs, and HSE06 is a screened hybrid. A quadrupole coupling, as NMR sees it, is C_Q = eQV_zz/h, where V_zz is the largest principal value in size of the electric field gradient at the nucleus, with the atoms at rest and no spin. η is that tensor's asymmetry, from 0 to 1, and near 1 the sign of C_Q means little. Q is 2.85783 for ²H, −25.58 for ¹⁷O, 772 for ¹¹⁵In, 107 for ⁷¹Ga and 122 for ⁶⁷Zn, in mb (Pyykkö, Mol. Phys. 116, 1328, 2018), the last good to 8%. The cores are frozen, so their polarisation is left out. The atoms described are any H, any hydroxyl's O, the nearest metal to any H on metal and, where electrons are trapped, the nearby metal or pair of metals whose spheres gain most s electrons in r²SCAN. Beside an H, those must also match the metals that hold the electrons in our DFT code. If that leaves no O or no metal, the most changed one is added, which is that within 4 Å whose 1s level the defect moves most, up or down. In, Ga and Zn count as bonded to O within 2.65, 2.35 and 2.5 Å, and to H within 2.45, 2.2 and 2.25, and H to O within 1.3. Against PySCF's r²SCAN with all electrons in 11 small molecules, the gradients at In, Ga and Zn were on average 10 to 12% too small with the usual potentials, and 2 to 4% with semicore ones, which free the next s and p shells. With either they were about 4% too small at O, and 3% too large at H. In four cells of amorphous InGaZnO₄, semicore potentials raised In's by 10%, Ga's by 9% and Zn's by 4%. No value here is corrected for that. In five defects' cells with the usual potentials, a cutoff of 600 eV or four k-points moved an element's in r²SCAN by under 1% on average. No larger cell was tried, and no second code has repeated a film. Against seven measured couplings of Zn, Ga and O in crystalline oxides and hydroxides, r²SCAN's median miss was 20%, which misses our bar of 15%, LAK's 20% and HSE06's 18%. r²SCAN's were 20 to 26% too small at three Ga, 43% at the one Zn, and up to 17% too large at three O. With semicore potentials, which we tried afterwards, its median miss was 18%. We found none at In or H, or in a film."], "members": [{"note": "Its form is of a sort that usually isn't the lowest at this charge.", "r²SCAN": 0.082, "LAK": 0.085, "HSE06": 0.082}, {"note": "Its form is of a sort that usually isn't the lowest at this charge.", "r²SCAN": 0.041, "LAK": 0.042, "HSE06": 0.042}, {"note": "Its form is of a sort that usually isn't the lowest at this charge.", "r²SCAN": 0.061, "LAK": 0.063, "HSE06": 0.062}, {"note": "Its form is of a sort that usually isn't the lowest at this charge.", "r²SCAN": 0.051, "LAK": 0.053, "HSE06": 0.053}, {"note": "Its form leaves a lasting rearrangement of the film. Its form is of a sort that usually isn't the lowest at this charge.", "r²SCAN": 0.045, "LAK": 0.047, "HSE06": 0.047}, {"note": "Its form is of a sort that usually isn't the lowest at this charge.", "r²SCAN": 0.063, "LAK": 0.066, "HSE06": 0.064}, {"note": "Its form lies over another that a wider search found at its site. Its form is of a sort that usually isn't the lowest at this charge."}, {"note": "Its form leaves a lasting rearrangement of the film. Its form is of a sort that usually isn't the lowest at this charge.", "r²SCAN": 0.085, "LAK": 0.089, "HSE06": 0.085}, {"note": "Its form is of a sort that usually isn't the lowest at this charge.", "r²SCAN": 0.087, "LAK": 0.091, "HSE06": 0.088}, {"note": "Its form leaves a lasting rearrangement of the film. Its form is of a sort that usually isn't the lowest at this charge.", "r²SCAN": 0.079, "LAK": 0.082, "HSE06": 0.079}, {"note": "Its form is of a sort that usually isn't the lowest at this charge.", "r²SCAN": 0.081, "LAK": 0.084, "HSE06": 0.082}, {"note": "Its form is of a sort that usually isn't the lowest at this charge.", "r²SCAN": 0.08, "LAK": 0.083, "HSE06": 0.081}, {"note": "Its form is of a sort that usually isn't the lowest at this charge.", "r²SCAN": 0.042, "LAK": 0.044, "HSE06": 0.044}, {"note": "Its form leaves a lasting rearrangement of the film. Its form is of a sort that usually isn't the lowest at this charge.", "r²SCAN": 0.089, "LAK": 0.093, "HSE06": 0.09}, {"note": "Its form is of a sort that usually isn't the lowest at this charge.", "r²SCAN": 0.037, "LAK": 0.039, "HSE06": 0.04}, {"note": "Its form is of a sort that usually isn't the lowest at this charge.", "r²SCAN": 0.073, "LAK": 0.076, "HSE06": 0.074}, {"note": "Its form is of a sort that usually isn't the lowest at this charge.", "r²SCAN": 0.08, "LAK": 0.083, "HSE06": 0.08}, {"note": "Its form leaves a lasting rearrangement of the film. Its form is of a sort that usually isn't the lowest at this charge.", "r²SCAN": 0.059, "LAK": 0.061, "HSE06": 0.06}, {"note": "Its form is of a sort that usually isn't the lowest at this charge.", "r²SCAN": 0.073, "LAK": 0.076, "HSE06": 0.074}, {"note": "Its form is of a sort that usually isn't the lowest at this charge.", "r²SCAN": 0.072, "LAK": 0.075, "HSE06": 0.072}, {"note": "Its form is of a sort that usually isn't the lowest at this charge.", "r²SCAN": 0.068, "LAK": 0.07, "HSE06": 0.068}, {"note": "Its form is of a sort that usually isn't the lowest at this charge.", "r²SCAN": 0.078, "LAK": 0.082, "HSE06": 0.079}, {"note": "Its form leaves a lasting rearrangement of the film. Its form is of a sort that usually isn't the lowest at this charge.", "LAK": 0.072, "HSE06": 0.07}, {"note": "Its form is of a sort that usually isn't the lowest at this charge.", "r²SCAN": 0.051, "LAK": 0.053, "HSE06": 0.051}, {"note": "Its form is of a sort that usually isn't the lowest at this charge.", "r²SCAN": 0.073, "LAK": 0.075, "HSE06": 0.076}, {"note": "Its form is of a sort that usually isn't the lowest at this charge.", "r²SCAN": 0.072, "LAK": 0.075, "HSE06": 0.073}, {"note": "Its form is of a sort that usually isn't the lowest at this charge.", "r²SCAN": 0.081, "LAK": 0.084, "HSE06": 0.082}, {"note": "Its form is of a sort that usually isn't the lowest at this charge.", "r²SCAN": 0.068}, {"note": "Its form is of a sort that usually isn't the lowest at this charge.", "r²SCAN": 0.08, "LAK": 0.083, "HSE06": 0.083}, {"note": "Its form leaves a lasting rearrangement of the film. Its form is of a sort that usually isn't the lowest at this charge.", "r²SCAN": 0.084, "LAK": 0.088, "HSE06": 0.083}, {"note": "Its form is of a sort that usually isn't the lowest at this charge.", "r²SCAN": 0.08, "LAK": 0.083, "HSE06": 0.08}, {"note": "Its form is of a sort that usually isn't the lowest at this charge.", "r²SCAN": 0.093, "LAK": 0.097, "HSE06": 0.093}]}, {"quantity": "the size of ²H's C_Q at a hydroxyl's H at charge +1, in MHz", "methods_and_checks": ["Plane-wave PAW DFT in VASP 6.6.1, with the potentials In_d, Ga_d_GW, Zn, O and H, at 450 eV, in a periodic amorphous cell of about 72 metal atoms, made self-consistent at the one k-point (¼, ¼, ¼). Each run begins with a rough one in PBEsol, which in a charged cell gives a BRMIX warning, as it starts from neutral atoms. Every run is a single point at a structure that r²SCAN relaxed in our DFT code, in a cell that a learned potential had quenched. A defect's structure is a minimum from a search about one site. It needn't be the lowest there, nor its charge the stable one. The cell has one defect for about 100 O, and a uniform background cancels any charge. Its O are matched to the perfect film's by the least movement, which also names any vacant site, and a distance from the defect is from the nearest of that site and its H. r²SCAN and LAK are meta-GGAs, and HSE06 is a screened hybrid. A quadrupole coupling, as NMR sees it, is C_Q = eQV_zz/h, where V_zz is the largest principal value in size of the electric field gradient at the nucleus, with the atoms at rest and no spin. η is that tensor's asymmetry, from 0 to 1, and near 1 the sign of C_Q means little. Q is 2.85783 for ²H, −25.58 for ¹⁷O, 772 for ¹¹⁵In, 107 for ⁷¹Ga and 122 for ⁶⁷Zn, in mb (Pyykkö, Mol. Phys. 116, 1328, 2018), the last good to 8%. The cores are frozen, so their polarisation is left out. The atoms described are any H, any hydroxyl's O, the nearest metal to any H on metal and, where electrons are trapped, the nearby metal or pair of metals whose spheres gain most s electrons in r²SCAN. Beside an H, those must also match the metals that hold the electrons in our DFT code. If that leaves no O or no metal, the most changed one is added, which is that within 4 Å whose 1s level the defect moves most, up or down. In, Ga and Zn count as bonded to O within 2.65, 2.35 and 2.5 Å, and to H within 2.45, 2.2 and 2.25, and H to O within 1.3. Against PySCF's r²SCAN with all electrons in 11 small molecules, the gradients at In, Ga and Zn were on average 10 to 12% too small with the usual potentials, and 2 to 4% with semicore ones, which free the next s and p shells. With either they were about 4% too small at O, and 3% too large at H. In four cells of amorphous InGaZnO₄, semicore potentials raised In's by 10%, Ga's by 9% and Zn's by 4%. No value here is corrected for that. In five defects' cells with the usual potentials, a cutoff of 600 eV or four k-points moved an element's in r²SCAN by under 1% on average. No larger cell was tried, and no second code has repeated a film. Against seven measured couplings of Zn, Ga and O in crystalline oxides and hydroxides, r²SCAN's median miss was 20%, which misses our bar of 15%, LAK's 20% and HSE06's 18%. r²SCAN's were 20 to 26% too small at three Ga, 43% at the one Zn, and up to 17% too large at three O. With semicore potentials, which we tried afterwards, its median miss was 18%. We found none at In or H, or in a film."], "members": [{"r²SCAN": 0.291, "LAK": 0.291, "HSE06": 0.292}, {"r²SCAN": 0.255, "LAK": 0.255, "HSE06": 0.257}, {"r²SCAN": 0.2, "LAK": 0.198, "HSE06": 0.201}, {"r²SCAN": 0.259, "LAK": 0.258, "HSE06": 0.261}, {"r²SCAN": 0.269, "LAK": 0.269, "HSE06": 0.271}, {"note": "Its form leaves a lasting rearrangement of the film.", "r²SCAN": 0.237, "LAK": 0.236, "HSE06": 0.238}, {"r²SCAN": 0.197, "LAK": 0.195, "HSE06": 0.197}, {"note": "Its form lies over another that a wider search found at its site.", "r²SCAN": 0.233, "LAK": 0.232, "HSE06": 0.234}, {"note": "Its form leaves a lasting rearrangement of the film.", "r²SCAN": 0.14, "LAK": 0.136, "HSE06": 0.139}, {"r²SCAN": 0.223, "LAK": 0.221, "HSE06": 0.224}, {"r²SCAN": 0.148, "LAK": 0.144, "HSE06": 0.148}, {"note": "Its form leaves a lasting rearrangement of the film.", "r²SCAN": 0.267, "LAK": 0.267, "HSE06": 0.269}, {"note": "Its form leaves a lasting rearrangement of the film.", "r²SCAN": 0.275, "LAK": 0.275, "HSE06": 0.276}, {"r²SCAN": 0.265, "LAK": 0.265, "HSE06": 0.267}, {"note": "Its form leaves a lasting rearrangement of the film.", "r²SCAN": 0.257, "LAK": 0.257, "HSE06": 0.259}, {"note": "Its form leaves a lasting rearrangement of the film.", "r²SCAN": 0.22, "LAK": 0.219, "HSE06": 0.22}, {"r²SCAN": 0.194, "LAK": 0.191, "HSE06": 0.195}, {"r²SCAN": 0.218, "LAK": 0.217, "HSE06": 0.219}, {"note": "Its form leaves a lasting rearrangement of the film.", "r²SCAN": 0.273, "LAK": 0.273, "HSE06": 0.274}, {"r²SCAN": 0.118, "LAK": 0.113, "HSE06": 0.117}, {"r²SCAN": 0.213, "LAK": 0.211, "HSE06": 0.213}, {"r²SCAN": 0.2, "LAK": 0.198, "HSE06": 0.201}, {"r²SCAN": 0.117, "LAK": 0.111, "HSE06": 0.116}, {"r²SCAN": 0.157, "LAK": 0.154, "HSE06": 0.156}, {"r²SCAN": 0.279, "LAK": 0.279, "HSE06": 0.281}, {"note": "Its form lies over another that a wider search found at its site.", "r²SCAN": 0.237, "LAK": 0.236, "HSE06": 0.239}, {"r²SCAN": 0.275, "LAK": 0.275, "HSE06": 0.277}, {"r²SCAN": 0.236, "LAK": 0.235, "HSE06": 0.238}, {"r²SCAN": 0.285, "LAK": 0.285, "HSE06": 0.287}, {"note": "Its form leaves a lasting rearrangement of the film.", "r²SCAN": 0.215, "LAK": 0.213, "HSE06": 0.215}, {"r²SCAN": 0.195, "LAK": 0.193, "HSE06": 0.195}, {"r²SCAN": 0.242, "LAK": 0.24, "HSE06": 0.243}], "agreement": {"margin": 0.002, "all methods": {"on_each_member's_sign": {"agree": 32, "disagree": 0}, "on_each_pair's_order": {"agree": 478, "disagree": 0, "too_close_to_tell": 18}}, "LAK against r²SCAN": {"on_each_member's_sign": {"agree": 32, "disagree": 0}, "on_each_pair's_order": {"agree": 479, "disagree": 0, "too_close_to_tell": 17}, "mean_difference": -0.0015, "mean_absolute_difference_as_percent_of_the_mean_size": 0.7, "mean_absolute_difference_in_changes_between_members_as_percent_of_their_mean_size": 3.1}, "HSE06 against r²SCAN": {"on_each_member's_sign": {"agree": 32, "disagree": 0}, "on_each_pair's_order": {"agree": 479, "disagree": 0, "too_close_to_tell": 17}, "mean_difference": 0.000906, "mean_absolute_difference_as_percent_of_the_mean_size": 0.5, "mean_absolute_difference_in_changes_between_members_as_percent_of_their_mean_size": 2.1}}}, {"quantity": "the size of ²H's C_Q at a hydroxyl's H at charge −1 (with two electrons trapped on metals), in MHz", "methods_and_checks": ["Plane-wave PAW DFT in VASP 6.6.1, with the potentials In_d, Ga_d_GW, Zn, O and H, at 450 eV, in a periodic amorphous cell of about 72 metal atoms, made self-consistent at the one k-point (¼, ¼, ¼). Each run begins with a rough one in PBEsol, which in a charged cell gives a BRMIX warning, as it starts from neutral atoms. Every run is a single point at a structure that r²SCAN relaxed in our DFT code, in a cell that a learned potential had quenched. A defect's structure is a minimum from a search about one site. It needn't be the lowest there, nor its charge the stable one. The cell has one defect for about 100 O, and a uniform background cancels any charge. Its O are matched to the perfect film's by the least movement, which also names any vacant site, and a distance from the defect is from the nearest of that site and its H. r²SCAN and LAK are meta-GGAs, and HSE06 is a screened hybrid. A quadrupole coupling, as NMR sees it, is C_Q = eQV_zz/h, where V_zz is the largest principal value in size of the electric field gradient at the nucleus, with the atoms at rest and no spin. η is that tensor's asymmetry, from 0 to 1, and near 1 the sign of C_Q means little. Q is 2.85783 for ²H, −25.58 for ¹⁷O, 772 for ¹¹⁵In, 107 for ⁷¹Ga and 122 for ⁶⁷Zn, in mb (Pyykkö, Mol. Phys. 116, 1328, 2018), the last good to 8%. The cores are frozen, so their polarisation is left out. The atoms described are any H, any hydroxyl's O, the nearest metal to any H on metal and, where electrons are trapped, the nearby metal or pair of metals whose spheres gain most s electrons in r²SCAN. Beside an H, those must also match the metals that hold the electrons in our DFT code. If that leaves no O or no metal, the most changed one is added, which is that within 4 Å whose 1s level the defect moves most, up or down. In, Ga and Zn count as bonded to O within 2.65, 2.35 and 2.5 Å, and to H within 2.45, 2.2 and 2.25, and H to O within 1.3. Against PySCF's r²SCAN with all electrons in 11 small molecules, the gradients at In, Ga and Zn were on average 10 to 12% too small with the usual potentials, and 2 to 4% with semicore ones, which free the next s and p shells. With either they were about 4% too small at O, and 3% too large at H. In four cells of amorphous InGaZnO₄, semicore potentials raised In's by 10%, Ga's by 9% and Zn's by 4%. No value here is corrected for that. In five defects' cells with the usual potentials, a cutoff of 600 eV or four k-points moved an element's in r²SCAN by under 1% on average. No larger cell was tried, and no second code has repeated a film. Against seven measured couplings of Zn, Ga and O in crystalline oxides and hydroxides, r²SCAN's median miss was 20%, which misses our bar of 15%, LAK's 20% and HSE06's 18%. r²SCAN's were 20 to 26% too small at three Ga, 43% at the one Zn, and up to 17% too large at three O. With semicore potentials, which we tried afterwards, its median miss was 18%. We found none at In or H, or in a film."], "members": [{"note": "Its form is of a sort that in HSE06 is almost never as stable as charge +1, except in Ga-rich films with no In.", "r²SCAN": 0.257, "LAK": 0.257, "HSE06": 0.258}, {"note": "Its form is of a sort that in HSE06 is almost never as stable as charge +1, except in Ga-rich films with no In.", "r²SCAN": 0.204, "LAK": 0.202, "HSE06": 0.205}, {"note": "Its form leaves a lasting rearrangement of the film. Its form is of a sort that in HSE06 is almost never as stable as charge +1, except in Ga-rich films with no In.", "r²SCAN": 0.245, "LAK": 0.244, "HSE06": 0.246}, {"note": "Its form is of a sort that in HSE06 is almost never as stable as charge +1, except in Ga-rich films with no In.", "r²SCAN": 0.178, "LAK": 0.174, "HSE06": 0.179}, {"note": "Its form leaves a lasting rearrangement of the film. Its form is of a sort that in HSE06 is almost never as stable as charge +1, except in Ga-rich films with no In.", "r²SCAN": 0.304, "LAK": 0.304, "HSE06": 0.305}, {"note": "Its form is of a sort that in HSE06 is almost never as stable as charge +1, except in Ga-rich films with no In.", "r²SCAN": 0.248, "LAK": 0.247, "HSE06": 0.249}, {"note": "Its form is of a sort that in HSE06 is almost never as stable as charge +1, except in Ga-rich films with no In.", "r²SCAN": 0.267, "LAK": 0.267, "HSE06": 0.268}, {"note": "Its form leaves a lasting rearrangement of the film. Its form is of a sort that in HSE06 is almost never as stable as charge +1, except in Ga-rich films with no In.", "r²SCAN": 0.153, "LAK": 0.15, "HSE06": 0.153}, {"note": "Its form is of a sort that in HSE06 is almost never as stable as charge +1, except in Ga-rich films with no In.", "r²SCAN": 0.245, "LAK": 0.244, "HSE06": 0.247}, {"note": "Its form leaves a lasting rearrangement of the film. Its form is of a sort that in HSE06 is almost never as stable as charge +1, except in Ga-rich films with no In.", "r²SCAN": 0.268, "LAK": 0.267, "HSE06": 0.27}, {"note": "Its form leaves a lasting rearrangement of the film. Its form is of a sort that in HSE06 is almost never as stable as charge +1, except in Ga-rich films with no In.", "r²SCAN": 0.243, "LAK": 0.241, "HSE06": 0.246}, {"note": "Its form leaves a lasting rearrangement of the film. Its form is of a sort that in HSE06 is almost never as stable as charge +1, except in Ga-rich films with no In.", "r²SCAN": 0.23, "LAK": 0.228, "HSE06": 0.231}, {"note": "Its form is of a sort that in HSE06 is almost never as stable as charge +1, except in Ga-rich films with no In.", "r²SCAN": 0.223, "LAK": 0.222, "HSE06": 0.225}, {"note": "Its form leaves a lasting rearrangement of the film. Its form lies over another that a wider search found at its site. Its form is of a sort that in HSE06 is almost never as stable as charge +1, except in Ga-rich films with no In.", "r²SCAN": 0.301, "LAK": 0.302, "HSE06": 0.303}, {"note": "Its form leaves a lasting rearrangement of the film. Its form is of a sort that in HSE06 is almost never as stable as charge +1, except in Ga-rich films with no In. Its form relaxes to another structure in HSE06.", "r²SCAN": 0.299, "LAK": 0.299, "HSE06": 0.3}, {"note": "Its form leaves a lasting rearrangement of the film. Its form is of a sort that in HSE06 is almost never as stable as charge +1, except in Ga-rich films with no In.", "r²SCAN": 0.309, "LAK": 0.31, "HSE06": 0.31}, {"note": "Its form leaves a lasting rearrangement of the film. Its form is of a sort that in HSE06 is almost never as stable as charge +1, except in Ga-rich films with no In.", "r²SCAN": 0.2, "LAK": 0.198, "HSE06": 0.201}, {"note": "Its form is of a sort that in HSE06 is almost never as stable as charge +1, except in Ga-rich films with no In. Its form relaxes to another structure in HSE06.", "r²SCAN": 0.283, "LAK": 0.283, "HSE06": 0.285}, {"note": "Its form leaves a lasting rearrangement of the film. Its form lies over another that a wider search found at its site. Its form is of a sort that in HSE06 is almost never as stable as charge +1, except in Ga-rich films with no In.", "r²SCAN": 0.223, "LAK": 0.221, "HSE06": 0.224}, {"note": "Its form lies over another that a wider search found at its site. Its form is of a sort that in HSE06 is almost never as stable as charge +1, except in Ga-rich films with no In.", "r²SCAN": 0.281, "LAK": 0.28, "HSE06": 0.282}, {"note": "Its form leaves a lasting rearrangement of the film. Its form is of a sort that in HSE06 is almost never as stable as charge +1, except in Ga-rich films with no In.", "r²SCAN": 0.282, "LAK": 0.282, "HSE06": 0.284}, {"note": "Its form leaves a lasting rearrangement of the film. Its form is of a sort that in HSE06 is almost never as stable as charge +1, except in Ga-rich films with no In.", "r²SCAN": 0.271, "LAK": 0.271, "HSE06": 0.273}, {"note": "Its form is shallow in r²SCAN, and may ionise in a larger cell. Its form is of a sort that in HSE06 is almost never as stable as charge +1, except in Ga-rich films with no In. Its form relaxes to another structure in HSE06.", "r²SCAN": 0.211, "LAK": 0.208, "HSE06": 0.21}, {"note": "Its form leaves a lasting rearrangement of the film. Its form is of a sort that in HSE06 is almost never as stable as charge +1, except in Ga-rich films with no In.", "r²SCAN": 0.296, "LAK": 0.296, "HSE06": 0.298}, {"note": "Its form leaves a lasting rearrangement of the film. Its form is of a sort that in HSE06 is almost never as stable as charge +1, except in Ga-rich films with no In.", "r²SCAN": 0.229, "LAK": 0.228, "HSE06": 0.23}, {"note": "Its form is of a sort that in HSE06 is almost never as stable as charge +1, except in Ga-rich films with no In.", "r²SCAN": 0.245, "LAK": 0.244, "HSE06": 0.246}, {"note": "Its form is of a sort that in HSE06 is almost never as stable as charge +1, except in Ga-rich films with no In.", "r²SCAN": 0.229, "LAK": 0.227, "HSE06": 0.23}, {"note": "Its form is of a sort that in HSE06 is almost never as stable as charge +1, except in Ga-rich films with no In.", "r²SCAN": 0.285, "LAK": 0.285, "HSE06": 0.287}, {"note": "Its form lies over another that a wider search found at its site. Its form is of a sort that in HSE06 is almost never as stable as charge +1, except in Ga-rich films with no In.", "r²SCAN": 0.248, "LAK": 0.247, "HSE06": 0.249}, {"note": "Its form leaves a lasting rearrangement of the film. Its form is of a sort that in HSE06 is almost never as stable as charge +1, except in Ga-rich films with no In.", "r²SCAN": 0.22, "LAK": 0.218, "HSE06": 0.221}, {"note": "Its form leaves a lasting rearrangement of the film. Its form is of a sort that in HSE06 is almost never as stable as charge +1, except in Ga-rich films with no In.", "r²SCAN": 0.176, "LAK": 0.173, "HSE06": 0.176}, {"note": "Its form is of a sort that in HSE06 is almost never as stable as charge +1, except in Ga-rich films with no In.", "r²SCAN": 0.22, "LAK": 0.219, "HSE06": 0.221}, {"note": "Its form is shallow in r²SCAN, and may ionise in a larger cell. Its form lies over another that a wider search found at its site. Its form is of a sort that in HSE06 is almost never as stable as charge +1, except in Ga-rich films with no In.", "r²SCAN": 0.299, "LAK": 0.299, "HSE06": 0.301}], "agreement": {"margin": 0.002, "all methods": {"on_each_member's_sign": {"agree": 33, "disagree": 0}, "on_each_pair's_order": {"agree": 502, "disagree": 0, "too_close_to_tell": 26}}, "LAK against r²SCAN": {"on_each_member's_sign": {"agree": 33, "disagree": 0}, "on_each_pair's_order": {"agree": 505, "disagree": 0, "too_close_to_tell": 23}, "mean_difference": -0.00106, "mean_absolute_difference_as_percent_of_the_mean_size": 0.5, "mean_absolute_difference_in_changes_between_members_as_percent_of_their_mean_size": 2.9}, "HSE06 against r²SCAN": {"on_each_member's_sign": {"agree": 33, "disagree": 0}, "on_each_pair's_order": {"agree": 503, "disagree": 0, "too_close_to_tell": 25}, "mean_difference": 0.00124, "mean_absolute_difference_as_percent_of_the_mean_size": 0.5, "mean_absolute_difference_in_changes_between_members_as_percent_of_their_mean_size": 1.6}}}, {"quantity": "the size of ¹¹⁵In's C_Q at a metal with a share of the trapped electrons at charge −1 (with two electrons trapped on metals), in MHz", "methods_and_checks": ["Plane-wave PAW DFT in VASP 6.6.1, with the potentials In_d, Ga_d_GW, Zn, O and H, at 450 eV, in a periodic amorphous cell of about 72 metal atoms, made self-consistent at the one k-point (¼, ¼, ¼). Each run begins with a rough one in PBEsol, which in a charged cell gives a BRMIX warning, as it starts from neutral atoms. Every run is a single point at a structure that r²SCAN relaxed in our DFT code, in a cell that a learned potential had quenched. A defect's structure is a minimum from a search about one site. It needn't be the lowest there, nor its charge the stable one. The cell has one defect for about 100 O, and a uniform background cancels any charge. Its O are matched to the perfect film's by the least movement, which also names any vacant site, and a distance from the defect is from the nearest of that site and its H. r²SCAN and LAK are meta-GGAs, and HSE06 is a screened hybrid. A quadrupole coupling, as NMR sees it, is C_Q = eQV_zz/h, where V_zz is the largest principal value in size of the electric field gradient at the nucleus, with the atoms at rest and no spin. η is that tensor's asymmetry, from 0 to 1, and near 1 the sign of C_Q means little. Q is 2.85783 for ²H, −25.58 for ¹⁷O, 772 for ¹¹⁵In, 107 for ⁷¹Ga and 122 for ⁶⁷Zn, in mb (Pyykkö, Mol. Phys. 116, 1328, 2018), the last good to 8%. The cores are frozen, so their polarisation is left out. The atoms described are any H, any hydroxyl's O, the nearest metal to any H on metal and, where electrons are trapped, the nearby metal or pair of metals whose spheres gain most s electrons in r²SCAN. Beside an H, those must also match the metals that hold the electrons in our DFT code. If that leaves no O or no metal, the most changed one is added, which is that within 4 Å whose 1s level the defect moves most, up or down. In, Ga and Zn count as bonded to O within 2.65, 2.35 and 2.5 Å, and to H within 2.45, 2.2 and 2.25, and H to O within 1.3. Against PySCF's r²SCAN with all electrons in 11 small molecules, the gradients at In, Ga and Zn were on average 10 to 12% too small with the usual potentials, and 2 to 4% with semicore ones, which free the next s and p shells. With either they were about 4% too small at O, and 3% too large at H. In four cells of amorphous InGaZnO₄, semicore potentials raised In's by 10%, Ga's by 9% and Zn's by 4%. No value here is corrected for that. In five defects' cells with the usual potentials, a cutoff of 600 eV or four k-points moved an element's in r²SCAN by under 1% on average. No larger cell was tried, and no second code has repeated a film. Against seven measured couplings of Zn, Ga and O in crystalline oxides and hydroxides, r²SCAN's median miss was 20%, which misses our bar of 15%, LAK's 20% and HSE06's 18%. r²SCAN's were 20 to 26% too small at three Ga, 43% at the one Zn, and up to 17% too large at three O. With semicore potentials, which we tried afterwards, its median miss was 18%. We found none at In or H, or in a film."], "members": [{"member": "cell 1, site 114, In 2 (4 O)", "note": "Its form is of a sort that in HSE06 is almost never as stable as charge +1, except in Ga-rich films with no In.", "r²SCAN": 336.0, "LAK": 340.0, "HSE06": 353.0}, {"member": "cell 1, site 114, In 4 (4 O)", "note": "Its form is of a sort that in HSE06 is almost never as stable as charge +1, except in Ga-rich films with no In.", "r²SCAN": 224.0, "LAK": 227.0, "HSE06": 237.0}, {"member": "cell 1, site 151, In 3 (4 O)", "note": "Its form leaves a lasting rearrangement of the film. Its form is of a sort that in HSE06 is almost never as stable as charge +1, except in Ga-rich films with no In.", "r²SCAN": 372.0, "LAK": 381.0, "HSE06": 395.0}, {"member": "cell 1, site 81, In 7 (3 O)", "note": "Its form is of a sort that in HSE06 is almost never as stable as charge +1, except in Ga-rich films with no In.", "r²SCAN": 399.0, "LAK": 407.0, "HSE06": 424.0}, {"member": "cell 2, site 125, In 0 (4 O)", "note": "Its form leaves a lasting rearrangement of the film. Its form is of a sort that in HSE06 is almost never as stable as charge +1, except in Ga-rich films with no In.", "r²SCAN": 386.0, "LAK": 397.0, "HSE06": 405.0}, {"member": "cell 2, site 125, In 1 (5 O)", "note": "Its form leaves a lasting rearrangement of the film. Its form is of a sort that in HSE06 is almost never as stable as charge +1, except in Ga-rich films with no In.", "r²SCAN": 298.0, "LAK": 311.0, "HSE06": 319.0}, {"member": "cell 2, site 84, In 1 (4 O)", "note": "Its form is of a sort that in HSE06 is almost never as stable as charge +1, except in Ga-rich films with no In.", "r²SCAN": 368.0, "LAK": 372.0, "HSE06": 383.0}, {"member": "cell 2, site 98, In 8 (4 O)", "note": "Its form leaves a lasting rearrangement of the film. Its form is of a sort that in HSE06 is almost never as stable as charge +1, except in Ga-rich films with no In.", "r²SCAN": 306.0, "LAK": 324.0, "HSE06": 324.0}, {"member": "cell 3, site 167, In 2 (4 O)", "note": "Its form leaves a lasting rearrangement of the film. Its form is of a sort that in HSE06 is almost never as stable as charge +1, except in Ga-rich films with no In.", "r²SCAN": 273.0, "LAK": 283.0, "HSE06": 295.0}, {"member": "cell 4, site 73, In 3 (4 O)", "note": "Its form leaves a lasting rearrangement of the film. Its form is of a sort that in HSE06 is almost never as stable as charge +1, except in Ga-rich films with no In.", "r²SCAN": 403.0, "LAK": 411.0, "HSE06": 428.0}, {"member": "cell 5, site 128, In 0 (4 O)", "note": "Its form leaves a lasting rearrangement of the film. Its form lies over another that a wider search found at its site. Its form is of a sort that in HSE06 is almost never as stable as charge +1, except in Ga-rich films with no In.", "r²SCAN": 285.0, "LAK": 301.0, "HSE06": 307.0}, {"member": "cell 5, site 147, In 0 (4 O)", "note": "Its form lies over another that a wider search found at its site. Its form is of a sort that in HSE06 is almost never as stable as charge +1, except in Ga-rich films with no In.", "r²SCAN": 316.0, "LAK": 319.0, "HSE06": 334.0}, {"member": "cell 5, site 150, In 3 (4 O)", "note": "Its form leaves a lasting rearrangement of the film. Its form is of a sort that in HSE06 is almost never as stable as charge +1, except in Ga-rich films with no In.", "r²SCAN": 477.0, "LAK": 488.0, "HSE06": 506.0}, {"member": "cell 6, site 101, In 4 (3 O)", "note": "Its form leaves a lasting rearrangement of the film. Its form is of a sort that in HSE06 is almost never as stable as charge +1, except in Ga-rich films with no In.", "r²SCAN": 291.0, "LAK": 304.0, "HSE06": 308.0}, {"member": "cell 6, site 101, In 5 (5 O)", "note": "Its form leaves a lasting rearrangement of the film. Its form is of a sort that in HSE06 is almost never as stable as charge +1, except in Ga-rich films with no In.", "r²SCAN": 185.0, "LAK": 189.0, "HSE06": 194.0}, {"member": "cell 6, site 141, In 4 (4 O)", "note": "Its form leaves a lasting rearrangement of the film. Its form is of a sort that in HSE06 is almost never as stable as charge +1, except in Ga-rich films with no In.", "r²SCAN": 441.0, "LAK": 439.0, "HSE06": 461.0}, {"member": "cell 7, site 123, In 6 (4 O)", "note": "Its form is of a sort that in HSE06 is almost never as stable as charge +1, except in Ga-rich films with no In.", "r²SCAN": 281.0, "LAK": 290.0, "HSE06": 303.0}, {"member": "cell 7, site 80, In 3 (4 O)", "note": "Its form is of a sort that in HSE06 is almost never as stable as charge +1, except in Ga-rich films with no In.", "r²SCAN": 336.0, "LAK": 339.0, "HSE06": 357.0}, {"member": "cell 7, site 85, In 2 (5 O)", "note": "Its form is of a sort that in HSE06 is almost never as stable as charge +1, except in Ga-rich films with no In.", "r²SCAN": 240.0, "LAK": 250.0, "HSE06": 257.0}, {"member": "cell 7, site 94, In 10 (3 O)", "note": "Its form lies over another that a wider search found at its site. Its form is of a sort that in HSE06 is almost never as stable as charge +1, except in Ga-rich films with no In.", "r²SCAN": 308.0, "LAK": 318.0, "HSE06": 326.0}, {"member": "cell 8, site 131, In 10 (5 O)", "note": "Its form leaves a lasting rearrangement of the film. Its form is of a sort that in HSE06 is almost never as stable as charge +1, except in Ga-rich films with no In.", "r²SCAN": 360.0, "LAK": 365.0, "HSE06": 380.0}, {"member": "cell 8, site 93, In 2 (4 O)", "note": "Its form is of a sort that in HSE06 is almost never as stable as charge +1, except in Ga-rich films with no In.", "r²SCAN": 343.0, "LAK": 359.0, "HSE06": 367.0}, {"member": "cell 8, site 99, In 8 (4 O)", "note": "Its form is shallow in r²SCAN, and may ionise in a larger cell. Its form lies over another that a wider search found at its site. Its form is of a sort that in HSE06 is almost never as stable as charge +1, except in Ga-rich films with no In.", "r²SCAN": 332.0, "LAK": 336.0, "HSE06": 349.0}], "agreement": {"margin": 2.0, "all methods": {"on_each_member's_sign": {"agree": 23, "disagree": 0}, "on_each_pair's_order": {"agree": 248, "disagree": 1, "too_close_to_tell": 4}}, "LAK against r²SCAN": {"on_each_member's_sign": {"agree": 23, "disagree": 0}, "on_each_pair's_order": {"agree": 249, "disagree": 1, "too_close_to_tell": 3}, "mean_difference": 8.26, "mean_absolute_difference_as_percent_of_the_mean_size": 2.6, "mean_absolute_difference_in_changes_between_members_as_percent_of_their_mean_size": 7.4}, "HSE06 against r²SCAN": {"on_each_member's_sign": {"agree": 23, "disagree": 0}, "on_each_pair's_order": {"agree": 250, "disagree": 0, "too_close_to_tell": 3}, "mean_difference": 19.7, "mean_absolute_difference_as_percent_of_the_mean_size": 6.0, "mean_absolute_difference_in_changes_between_members_as_percent_of_their_mean_size": 6.2}}}, {"quantity": "the size of ¹⁷O's C_Q at a hydroxyl's O at charge +1, in MHz", "methods_and_checks": ["Plane-wave PAW DFT in VASP 6.6.1, with the potentials In_d, Ga_d_GW, Zn, O and H, at 450 eV, in a periodic amorphous cell of about 72 metal atoms, made self-consistent at the one k-point (¼, ¼, ¼). Each run begins with a rough one in PBEsol, which in a charged cell gives a BRMIX warning, as it starts from neutral atoms. Every run is a single point at a structure that r²SCAN relaxed in our DFT code, in a cell that a learned potential had quenched. A defect's structure is a minimum from a search about one site. It needn't be the lowest there, nor its charge the stable one. The cell has one defect for about 100 O, and a uniform background cancels any charge. Its O are matched to the perfect film's by the least movement, which also names any vacant site, and a distance from the defect is from the nearest of that site and its H. r²SCAN and LAK are meta-GGAs, and HSE06 is a screened hybrid. A quadrupole coupling, as NMR sees it, is C_Q = eQV_zz/h, where V_zz is the largest principal value in size of the electric field gradient at the nucleus, with the atoms at rest and no spin. η is that tensor's asymmetry, from 0 to 1, and near 1 the sign of C_Q means little. Q is 2.85783 for ²H, −25.58 for ¹⁷O, 772 for ¹¹⁵In, 107 for ⁷¹Ga and 122 for ⁶⁷Zn, in mb (Pyykkö, Mol. Phys. 116, 1328, 2018), the last good to 8%. The cores are frozen, so their polarisation is left out. The atoms described are any H, any hydroxyl's O, the nearest metal to any H on metal and, where electrons are trapped, the nearby metal or pair of metals whose spheres gain most s electrons in r²SCAN. Beside an H, those must also match the metals that hold the electrons in our DFT code. If that leaves no O or no metal, the most changed one is added, which is that within 4 Å whose 1s level the defect moves most, up or down. In, Ga and Zn count as bonded to O within 2.65, 2.35 and 2.5 Å, and to H within 2.45, 2.2 and 2.25, and H to O within 1.3. Against PySCF's r²SCAN with all electrons in 11 small molecules, the gradients at In, Ga and Zn were on average 10 to 12% too small with the usual potentials, and 2 to 4% with semicore ones, which free the next s and p shells. With either they were about 4% too small at O, and 3% too large at H. In four cells of amorphous InGaZnO₄, semicore potentials raised In's by 10%, Ga's by 9% and Zn's by 4%. No value here is corrected for that. In five defects' cells with the usual potentials, a cutoff of 600 eV or four k-points moved an element's in r²SCAN by under 1% on average. No larger cell was tried, and no second code has repeated a film. Against seven measured couplings of Zn, Ga and O in crystalline oxides and hydroxides, r²SCAN's median miss was 20%, which misses our bar of 15%, LAK's 20% and HSE06's 18%. r²SCAN's were 20 to 26% too small at three Ga, 43% at the one Zn, and up to 17% too large at three O. With semicore potentials, which we tried afterwards, its median miss was 18%. We found none at In or H, or in a film."], "members": [{"member": "cell 1, site 114, O 121 (Ga2)", "r²SCAN": 7.3, "LAK": 7.38, "HSE06": 7.42}, {"member": "cell 1, site 116, O 160 (InGa)", "r²SCAN": 6.33, "LAK": 6.25, "HSE06": 6.45}, {"member": "cell 1, site 151, O 166 (InGa)", "r²SCAN": 5.35, "LAK": 5.37, "HSE06": 5.44}, {"member": "cell 1, site 81, O 154 (In2Ga)", "r²SCAN": 5.28, "LAK": 5.58, "HSE06": 5.24}, {"member": "cell 2, site 125, O 112 (InGa)", "r²SCAN": 6.02, "LAK": 6.14, "HSE06": 6.24}, {"member": "cell 2, site 177, O 136 (Ga2)", "note": "Its form leaves a lasting rearrangement of the film.", "r²SCAN": 7.42, "LAK": 7.12, "HSE06": 7.62}, {"r²SCAN": 4.92, "LAK": 4.91, "HSE06": 5.0}, {"member": "cell 2, site 98, O 77 (Ga2)", "note": "Its form lies over another that a wider search found at its site.", "r²SCAN": 7.23, "LAK": 7.04, "HSE06": 7.37}, {"member": "cell 2, site 98, from a later search, O 179 (Ga2)", "note": "Its form leaves a lasting rearrangement of the film.", "r²SCAN": 8.18, "LAK": 7.94, "HSE06": 8.31}, {"r²SCAN": 6.07, "LAK": 5.88, "HSE06": 6.24}, {"member": "cell 3, site 161, O 83 (InGa)", "r²SCAN": 6.32, "LAK": 6.1, "HSE06": 6.5}, {"member": "cell 3, site 167, O 170 (Ga2)", "note": "Its form leaves a lasting rearrangement of the film.", "r²SCAN": 6.99, "LAK": 6.79, "HSE06": 7.14}, {"member": "cell 3, site 95, O 100 (Ga2)", "note": "Its form leaves a lasting rearrangement of the film.", "r²SCAN": 7.26, "LAK": 7.0, "HSE06": 7.42}, {"member": "cell 4, site 106, O 133 (Ga2)", "r²SCAN": 6.96, "LAK": 6.89, "HSE06": 7.05}, {"member": "cell 4, site 110, O 110 (Ga2)", "note": "Its form leaves a lasting rearrangement of the film.", "r²SCAN": 6.4, "LAK": 6.31, "HSE06": 6.52}, {"member": "cell 4, site 140, O 139 (InGa)", "note": "Its form leaves a lasting rearrangement of the film.", "r²SCAN": 6.95, "LAK": 6.71, "HSE06": 7.09}, {"member": "cell 4, site 73, O 149 (InGa2)", "r²SCAN": 4.02, "LAK": 4.23, "HSE06": 4.06}, {"member": "cell 5, site 119, O 131 (In2Ga)", "r²SCAN": 5.0, "LAK": 5.24, "HSE06": 5.01}, {"member": "cell 5, site 128, O 152 (Ga2)", "note": "Its form leaves a lasting rearrangement of the film.", "r²SCAN": 5.86, "LAK": 6.06, "HSE06": 5.88}, {"member": "cell 5, site 147, O 144 (Ga2)", "r²SCAN": 4.86, "LAK": 4.68, "HSE06": 5.01}, {"member": "cell 5, site 150, O 102 (Ga2)", "r²SCAN": 6.34, "LAK": 6.19, "HSE06": 6.48}, {"member": "cell 6, site 110, O 110 (InGa2)", "r²SCAN": 4.84, "LAK": 5.04, "HSE06": 4.86}, {"member": "cell 6, site 127, O 144 (InGa)", "r²SCAN": 3.17, "LAK": 3.28, "HSE06": 3.21}, {"member": "cell 6, site 141, O 122 (Ga2)", "r²SCAN": 6.47, "LAK": 6.2, "HSE06": 6.64}, {"member": "cell 7, site 123, O 103 (In2Ga)", "r²SCAN": 6.16, "LAK": 6.55, "HSE06": 6.09}, {"member": "cell 7, site 80, O 72 (InGa)", "note": "Its form lies over another that a wider search found at its site.", "r²SCAN": 5.19, "LAK": 5.33, "HSE06": 5.29}, {"member": "cell 7, site 85, O 167 (In2Ga)", "r²SCAN": 6.57, "LAK": 6.83, "HSE06": 6.54}, {"member": "cell 7, site 94, O 164 (In2Ga)", "r²SCAN": 5.17, "LAK": 5.21, "HSE06": 5.25}, {"member": "cell 8, site 111, O 111 (Ga2)", "r²SCAN": 6.84, "LAK": 6.92, "HSE06": 6.93}, {"member": "cell 8, site 131, O 98 (InGa2)", "note": "Its form leaves a lasting rearrangement of the film.", "r²SCAN": 4.11, "LAK": 4.41, "HSE06": 4.12}, {"member": "cell 8, site 93, O 144 (InGa)", "r²SCAN": 6.37, "LAK": 6.24, "HSE06": 6.5}, {"member": "cell 8, site 99, O 121 (InGa2)", "r²SCAN": 5.12, "LAK": 5.4, "HSE06": 5.12}], "agreement": {"margin": 0.02, "all methods": {"on_each_member's_sign": {"agree": 32, "disagree": 0}, "on_each_pair's_order": {"agree": 448, "too_close_to_tell": 14}}, "LAK against r²SCAN": {"on_each_member's_sign": {"agree": 32, "disagree": 0}, "on_each_pair's_order": {"agree": 462, "disagree": 26, "too_close_to_tell": 8}, "mean_difference": 0.00469, "mean_absolute_difference_as_percent_of_the_mean_size": 3.0, "mean_absolute_difference_in_changes_between_members_as_percent_of_their_mean_size": 18.7}, "HSE06 against r²SCAN": {"on_each_member's_sign": {"agree": 32, "disagree": 0}, "on_each_pair's_order": {"agree": 475, "disagree": 4, "too_close_to_tell": 17}, "mean_difference": 0.0928, "mean_absolute_difference_as_percent_of_the_mean_size": 1.7, "mean_absolute_difference_in_changes_between_members_as_percent_of_their_mean_size": 6.6}}}, {"quantity": "the size of ¹⁷O's C_Q at the most changed O within 4 Å at charge −1, in MHz", "methods_and_checks": ["Plane-wave PAW DFT in VASP 6.6.1, with the potentials In_d, Ga_d_GW, Zn, O and H, at 450 eV, in a periodic amorphous cell of about 72 metal atoms, made self-consistent at the one k-point (¼, ¼, ¼). Each run begins with a rough one in PBEsol, which in a charged cell gives a BRMIX warning, as it starts from neutral atoms. Every run is a single point at a structure that r²SCAN relaxed in our DFT code, in a cell that a learned potential had quenched. A defect's structure is a minimum from a search about one site. It needn't be the lowest there, nor its charge the stable one. The cell has one defect for about 100 O, and a uniform background cancels any charge. Its O are matched to the perfect film's by the least movement, which also names any vacant site, and a distance from the defect is from the nearest of that site and its H. r²SCAN and LAK are meta-GGAs, and HSE06 is a screened hybrid. A quadrupole coupling, as NMR sees it, is C_Q = eQV_zz/h, where V_zz is the largest principal value in size of the electric field gradient at the nucleus, with the atoms at rest and no spin. η is that tensor's asymmetry, from 0 to 1, and near 1 the sign of C_Q means little. Q is 2.85783 for ²H, −25.58 for ¹⁷O, 772 for ¹¹⁵In, 107 for ⁷¹Ga and 122 for ⁶⁷Zn, in mb (Pyykkö, Mol. Phys. 116, 1328, 2018), the last good to 8%. The cores are frozen, so their polarisation is left out. The atoms described are any H, any hydroxyl's O, the nearest metal to any H on metal and, where electrons are trapped, the nearby metal or pair of metals whose spheres gain most s electrons in r²SCAN. Beside an H, those must also match the metals that hold the electrons in our DFT code. If that leaves no O or no metal, the most changed one is added, which is that within 4 Å whose 1s level the defect moves most, up or down. In, Ga and Zn count as bonded to O within 2.65, 2.35 and 2.5 Å, and to H within 2.45, 2.2 and 2.25, and H to O within 1.3. Against PySCF's r²SCAN with all electrons in 11 small molecules, the gradients at In, Ga and Zn were on average 10 to 12% too small with the usual potentials, and 2 to 4% with semicore ones, which free the next s and p shells. With either they were about 4% too small at O, and 3% too large at H. In four cells of amorphous InGaZnO₄, semicore potentials raised In's by 10%, Ga's by 9% and Zn's by 4%. No value here is corrected for that. In five defects' cells with the usual potentials, a cutoff of 600 eV or four k-points moved an element's in r²SCAN by under 1% on average. No larger cell was tried, and no second code has repeated a film. Against seven measured couplings of Zn, Ga and O in crystalline oxides and hydroxides, r²SCAN's median miss was 20%, which misses our bar of 15%, LAK's 20% and HSE06's 18%. r²SCAN's were 20 to 26% too small at three Ga, 43% at the one Zn, and up to 17% too large at three O. With semicore potentials, which we tried afterwards, its median miss was 18%. We found none at In or H, or in a film."], "members": [{"member": "cell 1, site 114, O 131 (InGa2)", "note": "Its form is of a sort that usually isn't the lowest at this charge.", "r²SCAN": 5.22, "LAK": 4.85, "HSE06": 5.44}, {"member": "cell 1, site 116, O 85 (Ga3)", "note": "Its form is of a sort that usually isn't the lowest at this charge.", "r²SCAN": 5.36, "LAK": 5.06, "HSE06": 5.5}, {"member": "cell 1, site 151, O 98 (Ga3)", "note": "Its form is of a sort that usually isn't the lowest at this charge.", "r²SCAN": 6.6, "LAK": 6.26, "HSE06": 6.76}, {"member": "cell 1, site 81, O 81 (InGa3)", "note": "Its form is of a sort that usually isn't the lowest at this charge.", "r²SCAN": 2.3, "LAK": 2.18, "HSE06": 2.38}, {"member": "cell 2, site 125, O 96 (Ga3)", "note": "Its form leaves a lasting rearrangement of the film. Its form is of a sort that usually isn't the lowest at this charge.", "r²SCAN": 4.85, "LAK": 4.53, "HSE06": 4.99}, {"member": "cell 2, site 177, O 136 (Ga3)", "note": "Its form is of a sort that usually isn't the lowest at this charge.", "r²SCAN": 5.64, "LAK": 5.31, "HSE06": 5.81}, {"note": "Its form lies over another that a wider search found at its site. Its form is of a sort that usually isn't the lowest at this charge."}, {"member": "cell 2, site 98, O 79 (InGa2)", "note": "Its form leaves a lasting rearrangement of the film. Its form is of a sort that usually isn't the lowest at this charge.", "r²SCAN": 4.75, "LAK": 4.47, "HSE06": 4.92}, {"member": "cell 3, site 151, O 116 (Ga3)", "note": "Its form is of a sort that usually isn't the lowest at this charge.", "r²SCAN": 5.37, "LAK": 5.01, "HSE06": 5.57}, {"member": "cell 3, site 161, O 129 (Ga3)", "note": "Its form leaves a lasting rearrangement of the film. Its form is of a sort that usually isn't the lowest at this charge.", "r²SCAN": 5.13, "LAK": 4.9, "HSE06": 5.25}, {"member": "cell 3, site 167, O 124 (Ga3)", "note": "Its form is of a sort that usually isn't the lowest at this charge.", "r²SCAN": 5.75, "LAK": 5.37}, {"member": "cell 3, site 95, O 116 (Ga3)", "note": "Its form is of a sort that usually isn't the lowest at this charge.", "r²SCAN": 5.62, "LAK": 5.33, "HSE06": 5.78}, {"member": "cell 4, site 106, O 82 (Ga3)", "note": "Its form is of a sort that usually isn't the lowest at this charge.", "r²SCAN": 5.54, "LAK": 5.16, "HSE06": 5.74}, {"member": "cell 4, site 110, O 110 (Ga3)", "note": "Its form leaves a lasting rearrangement of the film. Its form is of a sort that usually isn't the lowest at this charge.", "r²SCAN": 5.82, "LAK": 5.55, "HSE06": 5.93}, {"member": "cell 4, site 140, O 177 (InGa3)", "note": "Its form is of a sort that usually isn't the lowest at this charge.", "r²SCAN": 2.78, "LAK": 2.7, "HSE06": 2.83}, {"member": "cell 4, site 73, O 108 (Ga3)", "note": "Its form is of a sort that usually isn't the lowest at this charge.", "r²SCAN": 4.65, "LAK": 4.38, "HSE06": 4.81}, {"member": "cell 5, site 119, O 75 (Ga3)", "note": "Its form is of a sort that usually isn't the lowest at this charge.", "r²SCAN": 5.27, "LAK": 4.98}, {"member": "cell 5, site 128, O 175 (In2Ga)", "note": "Its form leaves a lasting rearrangement of the film. Its form is of a sort that usually isn't the lowest at this charge.", "r²SCAN": 3.4, "LAK": 3.24, "HSE06": 3.56}, {"member": "cell 5, site 147, O 93 (InGa3)", "note": "Its form is of a sort that usually isn't the lowest at this charge.", "r²SCAN": 4.04, "LAK": 3.82, "HSE06": 4.16}, {"member": "cell 5, site 150, O 176 (InGa2)", "note": "Its form is of a sort that usually isn't the lowest at this charge.", "r²SCAN": 6.78, "LAK": 6.39, "HSE06": 6.96}, {"member": "cell 6, site 101, O 108 (Ga3)", "note": "Its form is of a sort that usually isn't the lowest at this charge.", "r²SCAN": 4.77, "LAK": 4.47, "HSE06": 4.92}, {"member": "cell 6, site 110, O 161 (InGa2)", "note": "Its form is of a sort that usually isn't the lowest at this charge.", "r²SCAN": 5.25, "LAK": 4.87, "HSE06": 5.49}, {"member": "cell 6, site 127, O 166 (Ga2)", "note": "Its form leaves a lasting rearrangement of the film. Its form is of a sort that usually isn't the lowest at this charge.", "r²SCAN": 4.76, "LAK": 4.4, "HSE06": 4.95}, {"member": "cell 6, site 141, O 122 (InGa2)", "note": "Its form is of a sort that usually isn't the lowest at this charge.", "r²SCAN": 4.8, "LAK": 4.46, "HSE06": 4.96}, {"member": "cell 7, site 123, O 108 (InGa2)", "note": "Its form is of a sort that usually isn't the lowest at this charge.", "r²SCAN": 6.5, "LAK": 6.13, "HSE06": 6.69}, {"member": "cell 7, site 80, O 109 (In2Ga)", "note": "Its form is of a sort that usually isn't the lowest at this charge.", "r²SCAN": 6.14, "LAK": 5.68, "HSE06": 6.42}, {"member": "cell 7, site 85, O 85 (InGa2)", "note": "Its form is of a sort that usually isn't the lowest at this charge.", "r²SCAN": 6.24, "LAK": 5.96, "HSE06": 6.4}, {"member": "cell 7, site 94, O 178 (InGa3)", "note": "Its form is of a sort that usually isn't the lowest at this charge.", "r²SCAN": 2.29, "LAK": 2.22, "HSE06": 2.36}, {"member": "cell 8, site 111, O 102 (Ga3)", "note": "Its form is of a sort that usually isn't the lowest at this charge.", "r²SCAN": 5.79}, {"member": "cell 8, site 131, O 110 (In2Ga)", "note": "Its form leaves a lasting rearrangement of the film. Its form is of a sort that usually isn't the lowest at this charge.", "r²SCAN": 5.11, "LAK": 4.83, "HSE06": 5.28}, {"member": "cell 8, site 93, O 146 (Ga2)", "note": "Its form is of a sort that usually isn't the lowest at this charge.", "r²SCAN": 6.2, "LAK": 5.74, "HSE06": 6.46}, {"member": "cell 8, site 99, O 137 (InGa3)", "note": "Its form is of a sort that usually isn't the lowest at this charge.", "r²SCAN": 2.91, "LAK": 2.74, "HSE06": 3.03}]}, {"quantity": "the size of ¹⁷O's C_Q at a hydroxyl's O at charge −1 (with two electrons trapped on metals), in MHz", "methods_and_checks": ["Plane-wave PAW DFT in VASP 6.6.1, with the potentials In_d, Ga_d_GW, Zn, O and H, at 450 eV, in a periodic amorphous cell of about 72 metal atoms, made self-consistent at the one k-point (¼, ¼, ¼). Each run begins with a rough one in PBEsol, which in a charged cell gives a BRMIX warning, as it starts from neutral atoms. Every run is a single point at a structure that r²SCAN relaxed in our DFT code, in a cell that a learned potential had quenched. A defect's structure is a minimum from a search about one site. It needn't be the lowest there, nor its charge the stable one. The cell has one defect for about 100 O, and a uniform background cancels any charge. Its O are matched to the perfect film's by the least movement, which also names any vacant site, and a distance from the defect is from the nearest of that site and its H. r²SCAN and LAK are meta-GGAs, and HSE06 is a screened hybrid. A quadrupole coupling, as NMR sees it, is C_Q = eQV_zz/h, where V_zz is the largest principal value in size of the electric field gradient at the nucleus, with the atoms at rest and no spin. η is that tensor's asymmetry, from 0 to 1, and near 1 the sign of C_Q means little. Q is 2.85783 for ²H, −25.58 for ¹⁷O, 772 for ¹¹⁵In, 107 for ⁷¹Ga and 122 for ⁶⁷Zn, in mb (Pyykkö, Mol. Phys. 116, 1328, 2018), the last good to 8%. The cores are frozen, so their polarisation is left out. The atoms described are any H, any hydroxyl's O, the nearest metal to any H on metal and, where electrons are trapped, the nearby metal or pair of metals whose spheres gain most s electrons in r²SCAN. Beside an H, those must also match the metals that hold the electrons in our DFT code. If that leaves no O or no metal, the most changed one is added, which is that within 4 Å whose 1s level the defect moves most, up or down. In, Ga and Zn count as bonded to O within 2.65, 2.35 and 2.5 Å, and to H within 2.45, 2.2 and 2.25, and H to O within 1.3. Against PySCF's r²SCAN with all electrons in 11 small molecules, the gradients at In, Ga and Zn were on average 10 to 12% too small with the usual potentials, and 2 to 4% with semicore ones, which free the next s and p shells. With either they were about 4% too small at O, and 3% too large at H. In four cells of amorphous InGaZnO₄, semicore potentials raised In's by 10%, Ga's by 9% and Zn's by 4%. No value here is corrected for that. In five defects' cells with the usual potentials, a cutoff of 600 eV or four k-points moved an element's in r²SCAN by under 1% on average. No larger cell was tried, and no second code has repeated a film. Against seven measured couplings of Zn, Ga and O in crystalline oxides and hydroxides, r²SCAN's median miss was 20%, which misses our bar of 15%, LAK's 20% and HSE06's 18%. r²SCAN's were 20 to 26% too small at three Ga, 43% at the one Zn, and up to 17% too large at three O. With semicore potentials, which we tried afterwards, its median miss was 18%. We found none at In or H, or in a film."], "members": [{"member": "cell 1, site 114, O 86 (In2Ga)", "note": "Its form is of a sort that in HSE06 is almost never as stable as charge +1, except in Ga-rich films with no In.", "r²SCAN": 5.71, "LAK": 5.87, "HSE06": 5.82}, {"member": "cell 1, site 116, O 83 (In2Ga)", "note": "Its form is of a sort that in HSE06 is almost never as stable as charge +1, except in Ga-rich films with no In.", "r²SCAN": 3.97, "LAK": 4.32, "HSE06": 3.92}, {"member": "cell 1, site 151, O 169 (Ga2)", "note": "Its form leaves a lasting rearrangement of the film. Its form is of a sort that in HSE06 is almost never as stable as charge +1, except in Ga-rich films with no In.", "r²SCAN": 4.86, "LAK": 5.05, "HSE06": 4.95}, {"member": "cell 1, site 81, O 134 (Ga2)", "note": "Its form is of a sort that in HSE06 is almost never as stable as charge +1, except in Ga-rich films with no In.", "r²SCAN": 5.49, "LAK": 5.36, "HSE06": 5.61}, {"member": "cell 2, site 125, O 153 (InGa)", "note": "Its form leaves a lasting rearrangement of the film. Its form is of a sort that in HSE06 is almost never as stable as charge +1, except in Ga-rich films with no In.", "r²SCAN": 6.84, "LAK": 7.1, "HSE06": 6.83}, {"member": "cell 2, site 177, O 89 (InGa)", "note": "Its form is of a sort that in HSE06 is almost never as stable as charge +1, except in Ga-rich films with no In.", "r²SCAN": 6.09, "LAK": 6.35, "HSE06": 6.23}, {"member": "cell 2, site 84, O 84 (InGa2)", "note": "Its form is of a sort that in HSE06 is almost never as stable as charge +1, except in Ga-rich films with no In.", "r²SCAN": 6.44, "LAK": 6.75, "HSE06": 6.44}, {"member": "cell 2, site 98, O 134 (Ga2)", "note": "Its form leaves a lasting rearrangement of the film. Its form is of a sort that in HSE06 is almost never as stable as charge +1, except in Ga-rich films with no In.", "r²SCAN": 6.61, "LAK": 6.45, "HSE06": 6.73}, {"member": "cell 3, site 151, O 127 (InGa)", "note": "Its form is of a sort that in HSE06 is almost never as stable as charge +1, except in Ga-rich films with no In.", "r²SCAN": 6.43, "LAK": 6.43, "HSE06": 6.51}, {"member": "cell 3, site 161, O 106 (Ga2)", "note": "Its form leaves a lasting rearrangement of the film. Its form is of a sort that in HSE06 is almost never as stable as charge +1, except in Ga-rich films with no In.", "r²SCAN": 5.66, "LAK": 6.0, "HSE06": 5.66}, {"note": "Its form leaves a lasting rearrangement of the film. Its form is of a sort that in HSE06 is almost never as stable as charge +1, except in Ga-rich films with no In.", "r²SCAN": 4.59, "LAK": 5.03, "HSE06": 4.59}, {"member": "cell 3, site 95, O 140 (Ga)", "note": "Its form leaves a lasting rearrangement of the film. Its form is of a sort that in HSE06 is almost never as stable as charge +1, except in Ga-rich films with no In.", "r²SCAN": 5.67, "LAK": 5.84, "HSE06": 5.74}, {"member": "cell 4, site 106, O 173 (Ga2)", "note": "Its form is of a sort that in HSE06 is almost never as stable as charge +1, except in Ga-rich films with no In.", "r²SCAN": 6.7, "LAK": 6.62, "HSE06": 6.82}, {"member": "cell 4, site 110, O 126 (Ga3)", "note": "Its form leaves a lasting rearrangement of the film. Its form lies over another that a wider search found at its site. Its form is of a sort that in HSE06 is almost never as stable as charge +1, except in Ga-rich films with no In.", "r²SCAN": 7.05, "LAK": 7.28, "HSE06": 7.07}, {"member": "cell 4, site 110, from a search of the whole cell, O 126 (Ga3)", "note": "Its form leaves a lasting rearrangement of the film. Its form is of a sort that in HSE06 is almost never as stable as charge +1, except in Ga-rich films with no In. Its form relaxes to another structure in HSE06.", "r²SCAN": 6.95, "LAK": 7.17, "HSE06": 6.97}, {"member": "cell 4, site 140, O 130 (InGa)", "note": "Its form leaves a lasting rearrangement of the film. Its form is of a sort that in HSE06 is almost never as stable as charge +1, except in Ga-rich films with no In.", "r²SCAN": 7.33, "LAK": 7.52, "HSE06": 7.33}, {"member": "cell 4, site 73, O 144 (InGa)", "note": "Its form leaves a lasting rearrangement of the film. Its form is of a sort that in HSE06 is almost never as stable as charge +1, except in Ga-rich films with no In.", "r²SCAN": 6.78, "LAK": 6.61, "HSE06": 6.95}, {"member": "cell 5, site 119, O 139 (Ga2)", "note": "Its form is of a sort that in HSE06 is almost never as stable as charge +1, except in Ga-rich films with no In. Its form relaxes to another structure in HSE06.", "r²SCAN": 6.33, "LAK": 6.36, "HSE06": 6.42}, {"member": "cell 5, site 128, O 141 (InGa)", "note": "Its form leaves a lasting rearrangement of the film. Its form lies over another that a wider search found at its site. Its form is of a sort that in HSE06 is almost never as stable as charge +1, except in Ga-rich films with no In.", "r²SCAN": 5.8, "LAK": 5.7, "HSE06": 5.92}, {"member": "cell 5, site 147, O 98 (InGa)", "note": "Its form lies over another that a wider search found at its site. Its form is of a sort that in HSE06 is almost never as stable as charge +1, except in Ga-rich films with no In.", "r²SCAN": 7.0, "LAK": 6.89, "HSE06": 7.12}, {"member": "cell 5, site 150, O 176 (InGa2)", "note": "Its form leaves a lasting rearrangement of the film. Its form is of a sort that in HSE06 is almost never as stable as charge +1, except in Ga-rich films with no In.", "r²SCAN": 5.87, "LAK": 6.19, "HSE06": 5.87}, {"member": "cell 6, site 101, O 137 (Ga2)", "note": "Its form leaves a lasting rearrangement of the film. Its form is of a sort that in HSE06 is almost never as stable as charge +1, except in Ga-rich films with no In.", "r²SCAN": 7.04, "LAK": 6.88, "HSE06": 7.15}, {"member": "cell 6, site 110, O 76 (InGa)", "note": "Its form is shallow in r²SCAN, and may ionise in a larger cell. Its form is of a sort that in HSE06 is almost never as stable as charge +1, except in Ga-rich films with no In. Its form relaxes to another structure in HSE06.", "r²SCAN": 5.4, "LAK": 5.38, "HSE06": 5.48}, {"member": "cell 6, site 127, O 166 (Ga2)", "note": "Its form leaves a lasting rearrangement of the film. Its form is of a sort that in HSE06 is almost never as stable as charge +1, except in Ga-rich films with no In.", "r²SCAN": 7.0, "LAK": 7.23, "HSE06": 7.05}, {"member": "cell 6, site 141, O 157 (InGa)", "note": "Its form leaves a lasting rearrangement of the film. Its form is of a sort that in HSE06 is almost never as stable as charge +1, except in Ga-rich films with no In.", "r²SCAN": 5.31, "LAK": 5.51, "HSE06": 5.37}, {"member": "cell 7, site 123, O 139 (InGa)", "note": "Its form is of a sort that in HSE06 is almost never as stable as charge +1, except in Ga-rich films with no In.", "r²SCAN": 6.46, "LAK": 6.31, "HSE06": 6.59}, {"member": "cell 7, site 80, O 80 (Ga3)", "note": "Its form is of a sort that in HSE06 is almost never as stable as charge +1, except in Ga-rich films with no In.", "r²SCAN": 4.39, "LAK": 4.65, "HSE06": 4.42}, {"member": "cell 7, site 85, O 85 (Ga2)", "note": "Its form is of a sort that in HSE06 is almost never as stable as charge +1, except in Ga-rich films with no In.", "r²SCAN": 6.53, "LAK": 6.59, "HSE06": 6.62}, {"member": "cell 7, site 94, O 73 (Ga2)", "note": "Its form lies over another that a wider search found at its site. Its form is of a sort that in HSE06 is almost never as stable as charge +1, except in Ga-rich films with no In.", "r²SCAN": 5.98, "LAK": 5.89, "HSE06": 6.09}, {"member": "cell 8, site 111, O 132 (InGa)", "note": "Its form leaves a lasting rearrangement of the film. Its form is of a sort that in HSE06 is almost never as stable as charge +1, except in Ga-rich films with no In.", "r²SCAN": 5.68, "LAK": 5.54, "HSE06": 5.81}, {"member": "cell 8, site 131, O 98 (Ga2)", "note": "Its form leaves a lasting rearrangement of the film. Its form is of a sort that in HSE06 is almost never as stable as charge +1, except in Ga-rich films with no In.", "r²SCAN": 5.72, "LAK": 5.69, "HSE06": 5.82}, {"member": "cell 8, site 93, O 144 (InGa)", "note": "Its form is of a sort that in HSE06 is almost never as stable as charge +1, except in Ga-rich films with no In.", "r²SCAN": 6.17, "LAK": 6.11, "HSE06": 6.31}, {"member": "cell 8, site 99, O 121 (InGa2)", "note": "Its form is shallow in r²SCAN, and may ionise in a larger cell. Its form lies over another that a wider search found at its site. Its form is of a sort that in HSE06 is almost never as stable as charge +1, except in Ga-rich films with no In.", "r²SCAN": 6.72, "LAK": 7.03, "HSE06": 6.67}], "agreement": {"margin": 0.02, "all methods": {"on_each_member's_sign": {"agree": 33, "disagree": 0}, "on_each_pair's_order": {"agree": 472, "disagree": 40, "too_close_to_tell": 16}}, "LAK against r²SCAN": {"on_each_member's_sign": {"agree": 33, "disagree": 0}, "on_each_pair's_order": {"agree": 482, "disagree": 28, "too_close_to_tell": 18}, "mean_difference": 0.0948, "mean_absolute_difference_as_percent_of_the_mean_size": 3.0, "mean_absolute_difference_in_changes_between_members_as_percent_of_their_mean_size": 23.3}, "HSE06 against r²SCAN": {"on_each_member's_sign": {"agree": 33, "disagree": 0}, "on_each_pair's_order": {"agree": 509, "disagree": 4, "too_close_to_tell": 15}, "mean_difference": 0.07, "mean_absolute_difference_as_percent_of_the_mean_size": 1.3, "mean_absolute_difference_in_changes_between_members_as_percent_of_their_mean_size": 7.3}}}, {"quantity": "the size of ⁷¹Ga's C_Q at a metal with a share of the trapped electrons at charge −1 (with two electrons trapped on metals), in MHz", "methods_and_checks": ["Plane-wave PAW DFT in VASP 6.6.1, with the potentials In_d, Ga_d_GW, Zn, O and H, at 450 eV, in a periodic amorphous cell of about 72 metal atoms, made self-consistent at the one k-point (¼, ¼, ¼). Each run begins with a rough one in PBEsol, which in a charged cell gives a BRMIX warning, as it starts from neutral atoms. Every run is a single point at a structure that r²SCAN relaxed in our DFT code, in a cell that a learned potential had quenched. A defect's structure is a minimum from a search about one site. It needn't be the lowest there, nor its charge the stable one. The cell has one defect for about 100 O, and a uniform background cancels any charge. Its O are matched to the perfect film's by the least movement, which also names any vacant site, and a distance from the defect is from the nearest of that site and its H. r²SCAN and LAK are meta-GGAs, and HSE06 is a screened hybrid. A quadrupole coupling, as NMR sees it, is C_Q = eQV_zz/h, where V_zz is the largest principal value in size of the electric field gradient at the nucleus, with the atoms at rest and no spin. η is that tensor's asymmetry, from 0 to 1, and near 1 the sign of C_Q means little. Q is 2.85783 for ²H, −25.58 for ¹⁷O, 772 for ¹¹⁵In, 107 for ⁷¹Ga and 122 for ⁶⁷Zn, in mb (Pyykkö, Mol. Phys. 116, 1328, 2018), the last good to 8%. The cores are frozen, so their polarisation is left out. The atoms described are any H, any hydroxyl's O, the nearest metal to any H on metal and, where electrons are trapped, the nearby metal or pair of metals whose spheres gain most s electrons in r²SCAN. Beside an H, those must also match the metals that hold the electrons in our DFT code. If that leaves no O or no metal, the most changed one is added, which is that within 4 Å whose 1s level the defect moves most, up or down. In, Ga and Zn count as bonded to O within 2.65, 2.35 and 2.5 Å, and to H within 2.45, 2.2 and 2.25, and H to O within 1.3. Against PySCF's r²SCAN with all electrons in 11 small molecules, the gradients at In, Ga and Zn were on average 10 to 12% too small with the usual potentials, and 2 to 4% with semicore ones, which free the next s and p shells. With either they were about 4% too small at O, and 3% too large at H. In four cells of amorphous InGaZnO₄, semicore potentials raised In's by 10%, Ga's by 9% and Zn's by 4%. No value here is corrected for that. In five defects' cells with the usual potentials, a cutoff of 600 eV or four k-points moved an element's in r²SCAN by under 1% on average. No larger cell was tried, and no second code has repeated a film. Against seven measured couplings of Zn, Ga and O in crystalline oxides and hydroxides, r²SCAN's median miss was 20%, which misses our bar of 15%, LAK's 20% and HSE06's 18%. r²SCAN's were 20 to 26% too small at three Ga, 43% at the one Zn, and up to 17% too large at three O. With semicore potentials, which we tried afterwards, its median miss was 18%. We found none at In or H, or in a film."], "members": [{"member": "cell 1, site 116, Ga 53 (3 O)", "note": "Its form is of a sort that in HSE06 is almost never as stable as charge +1, except in Ga-rich films with no In.", "r²SCAN": 23.5, "LAK": 25.1, "HSE06": 24.9}, {"member": "cell 1, site 116, Ga 71 (4 O)", "note": "Its form is of a sort that in HSE06 is almost never as stable as charge +1, except in Ga-rich films with no In.", "r²SCAN": 24.0, "LAK": 25.3, "HSE06": 25.3}, {"member": "cell 1, site 151, Ga 57 (3 O)", "note": "Its form leaves a lasting rearrangement of the film. Its form is of a sort that in HSE06 is almost never as stable as charge +1, except in Ga-rich films with no In.", "r²SCAN": 22.3, "LAK": 21.6, "HSE06": 23.4}, {"member": "cell 1, site 81, Ga 35 (3 O)", "note": "Its form is of a sort that in HSE06 is almost never as stable as charge +1, except in Ga-rich films with no In.", "r²SCAN": 18.7, "LAK": 19.2, "HSE06": 19.5}, {"member": "cell 2, site 177, Ga 39 (3 O)", "note": "Its form is of a sort that in HSE06 is almost never as stable as charge +1, except in Ga-rich films with no In.", "r²SCAN": 32.6, "LAK": 34.2, "HSE06": 34.1}, {"member": "cell 3, site 151, Ga 29 (3 O)", "note": "Its form is of a sort that in HSE06 is almost never as stable as charge +1, except in Ga-rich films with no In.", "r²SCAN": 29.0, "LAK": 30.3, "HSE06": 30.0}, {"member": "cell 3, site 151, Ga 68 (3 O)", "note": "Its form is of a sort that in HSE06 is almost never as stable as charge +1, except in Ga-rich films with no In.", "r²SCAN": 25.1, "LAK": 25.8, "HSE06": 25.9}, {"member": "cell 3, site 161, Ga 18 (3 O)", "note": "Its form leaves a lasting rearrangement of the film. Its form is of a sort that in HSE06 is almost never as stable as charge +1, except in Ga-rich films with no In.", "r²SCAN": 27.5, "LAK": 29.1, "HSE06": 28.8}, {"member": "cell 3, site 161, Ga 56 (3 O)", "note": "Its form leaves a lasting rearrangement of the film. Its form is of a sort that in HSE06 is almost never as stable as charge +1, except in Ga-rich films with no In.", "r²SCAN": 19.8, "LAK": 21.5, "HSE06": 20.9}, {"member": "cell 3, site 95, Ga 26 (3 O)", "note": "Its form leaves a lasting rearrangement of the film. Its form is of a sort that in HSE06 is almost never as stable as charge +1, except in Ga-rich films with no In.", "r²SCAN": 12.1, "LAK": 13.7, "HSE06": 13.1}, {"member": "cell 3, site 95, Ga 54 (3 O)", "note": "Its form leaves a lasting rearrangement of the film. Its form is of a sort that in HSE06 is almost never as stable as charge +1, except in Ga-rich films with no In.", "r²SCAN": 30.6, "LAK": 32.0, "HSE06": 31.8}, {"member": "cell 4, site 106, Ga 27 (3 O)", "note": "Its form is of a sort that in HSE06 is almost never as stable as charge +1, except in Ga-rich films with no In.", "r²SCAN": 39.4, "LAK": 40.2, "HSE06": 40.3}, {"member": "cell 4, site 106, Ga 30 (4 O)", "note": "Its form is of a sort that in HSE06 is almost never as stable as charge +1, except in Ga-rich films with no In.", "r²SCAN": 13.6, "LAK": 15.3, "HSE06": 14.6}, {"member": "cell 4, site 110, Ga 19 (3 O)", "note": "Its form leaves a lasting rearrangement of the film. Its form lies over another that a wider search found at its site. Its form is of a sort that in HSE06 is almost never as stable as charge +1, except in Ga-rich films with no In.", "r²SCAN": 30.5, "LAK": 31.5, "HSE06": 31.8}, {"member": "cell 4, site 110, Ga 60 (3 O)", "note": "Its form leaves a lasting rearrangement of the film. Its form lies over another that a wider search found at its site. Its form is of a sort that in HSE06 is almost never as stable as charge +1, except in Ga-rich films with no In.", "r²SCAN": 19.7, "LAK": 21.0, "HSE06": 20.8}, {"member": "cell 4, site 110, from a search of the whole cell, Ga 47 (3 O)", "note": "Its form leaves a lasting rearrangement of the film. Its form is of a sort that in HSE06 is almost never as stable as charge +1, except in Ga-rich films with no In. Its form relaxes to another structure in HSE06.", "r²SCAN": 21.6, "LAK": 22.4, "HSE06": 22.9}, {"member": "cell 4, site 110, from a search of the whole cell, Ga 60 (3 O)", "note": "Its form leaves a lasting rearrangement of the film. Its form is of a sort that in HSE06 is almost never as stable as charge +1, except in Ga-rich films with no In. Its form relaxes to another structure in HSE06.", "r²SCAN": 17.3, "LAK": 18.8, "HSE06": 18.4}, {"member": "cell 4, site 140, Ga 39 (3 O)", "note": "Its form leaves a lasting rearrangement of the film. Its form is of a sort that in HSE06 is almost never as stable as charge +1, except in Ga-rich films with no In.", "r²SCAN": 27.0, "LAK": 28.4, "HSE06": 28.1}, {"member": "cell 4, site 140, Ga 48 (3 O)", "note": "Its form leaves a lasting rearrangement of the film. Its form is of a sort that in HSE06 is almost never as stable as charge +1, except in Ga-rich films with no In.", "r²SCAN": 18.1, "LAK": 18.8, "HSE06": 18.7}, {"member": "cell 4, site 73, Ga 17 (3 O)", "note": "Its form leaves a lasting rearrangement of the film. Its form is of a sort that in HSE06 is almost never as stable as charge +1, except in Ga-rich films with no In.", "r²SCAN": 16.5, "LAK": 18.0, "HSE06": 17.1}, {"member": "cell 5, site 119, Ga 16 (3 O)", "note": "Its form is of a sort that in HSE06 is almost never as stable as charge +1, except in Ga-rich films with no In. Its form relaxes to another structure in HSE06.", "r²SCAN": 24.4, "LAK": 26.2, "HSE06": 25.5}, {"member": "cell 5, site 119, Ga 20 (4 O)", "note": "Its form is of a sort that in HSE06 is almost never as stable as charge +1, except in Ga-rich films with no In. Its form relaxes to another structure in HSE06.", "r²SCAN": 30.1, "LAK": 31.8, "HSE06": 31.3}, {"member": "cell 5, site 128, Ga 39 (3 O)", "note": "Its form leaves a lasting rearrangement of the film. Its form lies over another that a wider search found at its site. Its form is of a sort that in HSE06 is almost never as stable as charge +1, except in Ga-rich films with no In.", "r²SCAN": 18.9, "LAK": 19.8, "HSE06": 19.5}, {"member": "cell 5, site 147, Ga 32 (3 O)", "note": "Its form lies over another that a wider search found at its site. Its form is of a sort that in HSE06 is almost never as stable as charge +1, except in Ga-rich films with no In.", "r²SCAN": 19.3, "LAK": 20.7, "HSE06": 20.3}, {"member": "cell 5, site 150, Ga 71 (3 O)", "note": "Its form leaves a lasting rearrangement of the film. Its form is of a sort that in HSE06 is almost never as stable as charge +1, except in Ga-rich films with no In.", "r²SCAN": 13.2, "LAK": 13.2, "HSE06": 13.6}, {"member": "cell 6, site 110, Ga 70 (3 O)", "note": "Its form is shallow in r²SCAN, and may ionise in a larger cell. Its form is of a sort that in HSE06 is almost never as stable as charge +1, except in Ga-rich films with no In. Its form relaxes to another structure in HSE06.", "r²SCAN": 23.0, "LAK": 24.3, "HSE06": 24.4}, {"member": "cell 6, site 127, Ga 26 (3 O)", "note": "Its form leaves a lasting rearrangement of the film. Its form is of a sort that in HSE06 is almost never as stable as charge +1, except in Ga-rich films with no In.", "r²SCAN": 21.5, "LAK": 22.8, "HSE06": 22.7}, {"member": "cell 6, site 127, Ga 56 (3 O)", "note": "Its form leaves a lasting rearrangement of the film. Its form is of a sort that in HSE06 is almost never as stable as charge +1, except in Ga-rich films with no In.", "r²SCAN": 25.8, "LAK": 27.2, "HSE06": 27.0}, {"member": "cell 6, site 141, Ga 19 (3 O)", "note": "Its form leaves a lasting rearrangement of the film. Its form is of a sort that in HSE06 is almost never as stable as charge +1, except in Ga-rich films with no In.", "r²SCAN": 23.0, "LAK": 24.4, "HSE06": 23.6}, {"member": "cell 7, site 123, Ga 36 (3 O)", "note": "Its form is of a sort that in HSE06 is almost never as stable as charge +1, except in Ga-rich films with no In.", "r²SCAN": 16.9, "LAK": 18.5, "HSE06": 17.8}, {"member": "cell 7, site 80, Ga 69 (3 O)", "note": "Its form is of a sort that in HSE06 is almost never as stable as charge +1, except in Ga-rich films with no In.", "r²SCAN": 25.2, "LAK": 26.2, "HSE06": 25.8}, {"member": "cell 7, site 85, Ga 65 (3 O)", "note": "Its form is of a sort that in HSE06 is almost never as stable as charge +1, except in Ga-rich films with no In.", "r²SCAN": 35.5, "LAK": 37.4, "HSE06": 36.6}, {"member": "cell 8, site 111, Ga 48 (3 O)", "note": "Its form leaves a lasting rearrangement of the film. Its form is of a sort that in HSE06 is almost never as stable as charge +1, except in Ga-rich films with no In.", "r²SCAN": 29.2, "LAK": 30.6, "HSE06": 30.8}, {"member": "cell 8, site 111, Ga 65 (3 O)", "note": "Its form leaves a lasting rearrangement of the film. Its form is of a sort that in HSE06 is almost never as stable as charge +1, except in Ga-rich films with no In.", "r²SCAN": 28.9, "LAK": 29.5, "HSE06": 29.7}, {"member": "cell 8, site 131, Ga 42 (3 O)", "note": "Its form leaves a lasting rearrangement of the film. Its form is of a sort that in HSE06 is almost never as stable as charge +1, except in Ga-rich films with no In.", "r²SCAN": 30.0, "LAK": 31.6, "HSE06": 31.3}], "agreement": {"margin": 0.2, "all methods": {"on_each_member's_sign": {"agree": 35, "disagree": 0}, "on_each_pair's_order": {"agree": 573, "disagree": 5, "too_close_to_tell": 17}}, "LAK against r²SCAN": {"on_each_member's_sign": {"agree": 35, "disagree": 0}, "on_each_pair's_order": {"agree": 575, "disagree": 5, "too_close_to_tell": 15}, "mean_difference": 1.22, "mean_absolute_difference_as_percent_of_the_mean_size": 5.3, "mean_absolute_difference_in_changes_between_members_as_percent_of_their_mean_size": 7.6}, "HSE06 against r²SCAN": {"on_each_member's_sign": {"agree": 35, "disagree": 0}, "on_each_pair's_order": {"agree": 584, "disagree": 0, "too_close_to_tell": 11}, "mean_difference": 1.04, "mean_absolute_difference_as_percent_of_the_mean_size": 4.4, "mean_absolute_difference_in_changes_between_members_as_percent_of_their_mean_size": 4.5}}}, {"quantity": "the size of ¹¹⁵In's C_Q at the most changed metal within 4 Å at charge +1, in MHz", "methods_and_checks": ["Plane-wave PAW DFT in VASP 6.6.1, with the potentials In_d, Ga_d_GW, Zn, O and H, at 450 eV, in a periodic amorphous cell of about 72 metal atoms, made self-consistent at the one k-point (¼, ¼, ¼). Each run begins with a rough one in PBEsol, which in a charged cell gives a BRMIX warning, as it starts from neutral atoms. Every run is a single point at a structure that r²SCAN relaxed in our DFT code, in a cell that a learned potential had quenched. A defect's structure is a minimum from a search about one site. It needn't be the lowest there, nor its charge the stable one. The cell has one defect for about 100 O, and a uniform background cancels any charge. Its O are matched to the perfect film's by the least movement, which also names any vacant site, and a distance from the defect is from the nearest of that site and its H. r²SCAN and LAK are meta-GGAs, and HSE06 is a screened hybrid. A quadrupole coupling, as NMR sees it, is C_Q = eQV_zz/h, where V_zz is the largest principal value in size of the electric field gradient at the nucleus, with the atoms at rest and no spin. η is that tensor's asymmetry, from 0 to 1, and near 1 the sign of C_Q means little. Q is 2.85783 for ²H, −25.58 for ¹⁷O, 772 for ¹¹⁵In, 107 for ⁷¹Ga and 122 for ⁶⁷Zn, in mb (Pyykkö, Mol. Phys. 116, 1328, 2018), the last good to 8%. The cores are frozen, so their polarisation is left out. The atoms described are any H, any hydroxyl's O, the nearest metal to any H on metal and, where electrons are trapped, the nearby metal or pair of metals whose spheres gain most s electrons in r²SCAN. Beside an H, those must also match the metals that hold the electrons in our DFT code. If that leaves no O or no metal, the most changed one is added, which is that within 4 Å whose 1s level the defect moves most, up or down. In, Ga and Zn count as bonded to O within 2.65, 2.35 and 2.5 Å, and to H within 2.45, 2.2 and 2.25, and H to O within 1.3. Against PySCF's r²SCAN with all electrons in 11 small molecules, the gradients at In, Ga and Zn were on average 10 to 12% too small with the usual potentials, and 2 to 4% with semicore ones, which free the next s and p shells. With either they were about 4% too small at O, and 3% too large at H. In four cells of amorphous InGaZnO₄, semicore potentials raised In's by 10%, Ga's by 9% and Zn's by 4%. No value here is corrected for that. In five defects' cells with the usual potentials, a cutoff of 600 eV or four k-points moved an element's in r²SCAN by under 1% on average. No larger cell was tried, and no second code has repeated a film. Against seven measured couplings of Zn, Ga and O in crystalline oxides and hydroxides, r²SCAN's median miss was 20%, which misses our bar of 15%, LAK's 20% and HSE06's 18%. r²SCAN's were 20 to 26% too small at three Ga, 43% at the one Zn, and up to 17% too large at three O. With semicore potentials, which we tried afterwards, its median miss was 18%. We found none at In or H, or in a film."], "members": [{"member": "cell 1, site 81, In 9 (6 O)", "r²SCAN": 357.0, "LAK": 355.0, "HSE06": 377.0}, {"member": "cell 2, site 98, from a later search, In 5 (6 O)", "note": "Its form leaves a lasting rearrangement of the film.", "r²SCAN": 248.0, "LAK": 246.0, "HSE06": 259.0}, {"member": "cell 3, site 161, In 11 (6 O)", "r²SCAN": 197.0, "LAK": 195.0, "HSE06": 204.0}, {"member": "cell 4, site 110, In 10 (6 O)", "note": "Its form leaves a lasting rearrangement of the film.", "r²SCAN": 215.0, "LAK": 213.0, "HSE06": 227.0}, {"member": "cell 5, site 119, In 9 (5 O)", "r²SCAN": 267.0, "LAK": 264.0, "HSE06": 279.0}, {"member": "cell 7, site 123, In 7 (5 O)", "r²SCAN": 188.0, "LAK": 188.0, "HSE06": 197.0}, {"member": "cell 7, site 94, In 7 (5 O)", "r²SCAN": 221.0, "LAK": 217.0, "HSE06": 231.0}, {"member": "cell 8, site 131, In 1 (6 O)", "note": "Its form leaves a lasting rearrangement of the film.", "r²SCAN": 281.0, "LAK": 279.0, "HSE06": 296.0}], "agreement": {"margin": 2.0, "all methods": {"on_each_member's_sign": {"agree": 8, "disagree": 0}, "on_each_pair's_order": {"agree": 28, "disagree": 0}}, "LAK against r²SCAN": {"on_each_member's_sign": {"agree": 8, "disagree": 0}, "on_each_pair's_order": {"agree": 28, "disagree": 0}, "mean_difference": -2.12, "mean_absolute_difference_as_percent_of_the_mean_size": 0.9, "mean_absolute_difference_in_changes_between_members_as_percent_of_their_mean_size": 1.8}, "HSE06 against r²SCAN": {"on_each_member's_sign": {"agree": 8, "disagree": 0}, "on_each_pair's_order": {"agree": 28, "disagree": 0}, "mean_difference": 12.0, "mean_absolute_difference_as_percent_of_the_mean_size": 4.9, "mean_absolute_difference_in_changes_between_members_as_percent_of_their_mean_size": 7.2}}}, {"quantity": "the size of ¹¹⁵In's C_Q at the nearest metal to an H on metal at charge −1, in MHz", "methods_and_checks": ["Plane-wave PAW DFT in VASP 6.6.1, with the potentials In_d, Ga_d_GW, Zn, O and H, at 450 eV, in a periodic amorphous cell of about 72 metal atoms, made self-consistent at the one k-point (¼, ¼, ¼). Each run begins with a rough one in PBEsol, which in a charged cell gives a BRMIX warning, as it starts from neutral atoms. Every run is a single point at a structure that r²SCAN relaxed in our DFT code, in a cell that a learned potential had quenched. A defect's structure is a minimum from a search about one site. It needn't be the lowest there, nor its charge the stable one. The cell has one defect for about 100 O, and a uniform background cancels any charge. Its O are matched to the perfect film's by the least movement, which also names any vacant site, and a distance from the defect is from the nearest of that site and its H. r²SCAN and LAK are meta-GGAs, and HSE06 is a screened hybrid. A quadrupole coupling, as NMR sees it, is C_Q = eQV_zz/h, where V_zz is the largest principal value in size of the electric field gradient at the nucleus, with the atoms at rest and no spin. η is that tensor's asymmetry, from 0 to 1, and near 1 the sign of C_Q means little. Q is 2.85783 for ²H, −25.58 for ¹⁷O, 772 for ¹¹⁵In, 107 for ⁷¹Ga and 122 for ⁶⁷Zn, in mb (Pyykkö, Mol. Phys. 116, 1328, 2018), the last good to 8%. The cores are frozen, so their polarisation is left out. The atoms described are any H, any hydroxyl's O, the nearest metal to any H on metal and, where electrons are trapped, the nearby metal or pair of metals whose spheres gain most s electrons in r²SCAN. Beside an H, those must also match the metals that hold the electrons in our DFT code. If that leaves no O or no metal, the most changed one is added, which is that within 4 Å whose 1s level the defect moves most, up or down. In, Ga and Zn count as bonded to O within 2.65, 2.35 and 2.5 Å, and to H within 2.45, 2.2 and 2.25, and H to O within 1.3. Against PySCF's r²SCAN with all electrons in 11 small molecules, the gradients at In, Ga and Zn were on average 10 to 12% too small with the usual potentials, and 2 to 4% with semicore ones, which free the next s and p shells. With either they were about 4% too small at O, and 3% too large at H. In four cells of amorphous InGaZnO₄, semicore potentials raised In's by 10%, Ga's by 9% and Zn's by 4%. No value here is corrected for that. In five defects' cells with the usual potentials, a cutoff of 600 eV or four k-points moved an element's in r²SCAN by under 1% on average. No larger cell was tried, and no second code has repeated a film. Against seven measured couplings of Zn, Ga and O in crystalline oxides and hydroxides, r²SCAN's median miss was 20%, which misses our bar of 15%, LAK's 20% and HSE06's 18%. r²SCAN's were 20 to 26% too small at three Ga, 43% at the one Zn, and up to 17% too large at three O. With semicore potentials, which we tried afterwards, its median miss was 18%. We found none at In or H, or in a film."], "members": [{"member": "cell 5, site 128, In 3 (4 O and 1 H)", "note": "Its form leaves a lasting rearrangement of the film. Its form is of a sort that usually isn't the lowest at this charge.", "r²SCAN": 353.0, "LAK": 350.0, "HSE06": 369.0}, {"member": "cell 6, site 127, In 7 (5 O and 1 H)", "note": "Its form leaves a lasting rearrangement of the film. Its form is of a sort that usually isn't the lowest at this charge.", "r²SCAN": 409.0, "LAK": 405.0, "HSE06": 429.0}, {"member": "cell 6, site 141, In 4 (4 O and 1 H)", "note": "Its form is of a sort that usually isn't the lowest at this charge.", "r²SCAN": 411.0, "LAK": 404.0, "HSE06": 428.0}], "agreement": {"margin": 2.0, "all methods": {"on_each_member's_sign": {"agree": 3, "disagree": 0}, "on_each_pair's_order": {"agree": 2, "disagree": 0, "too_close_to_tell": 1}}, "LAK against r²SCAN": {"on_each_member's_sign": {"agree": 3, "disagree": 0}, "on_each_pair's_order": {"agree": 2, "disagree": 0, "too_close_to_tell": 1}, "mean_difference": -4.67, "mean_absolute_difference_as_percent_of_the_mean_size": 1.2, "mean_absolute_difference_in_changes_between_members_as_percent_of_their_mean_size": 6.9}, "HSE06 against r²SCAN": {"on_each_member's_sign": {"agree": 3, "disagree": 0}, "on_each_pair's_order": {"agree": 2, "disagree": 0, "too_close_to_tell": 1}, "mean_difference": 17.7, "mean_absolute_difference_as_percent_of_the_mean_size": 4.5, "mean_absolute_difference_in_changes_between_members_as_percent_of_their_mean_size": 6.9}}}]}